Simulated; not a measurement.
{"material": "Hg in Cu at 650 K", "family": "solutes at the grain boundaries of a chip's metals", "design": {"metal": "Cu", "solute": "Hg", "kelvin": 650}, "subject": "A solute's segregation to high-angle grain boundaries of a metal", "method": "The DFT code: r²SCAN with PAW at 420 eV and Gaussian smearing of 0.2 eV, extrapolated to none, with spin where the host is Ni, and a starting spin on solutes that may keep one. One solute lies in a cube of 108 atoms, or at one of three high-angle boundaries in a periodic bicrystal of 88 to 100. The learned potential PET-OMat (or PET-MAD, for O and F in Ni) picks up to four sites at each, and DFT relaxes them. The boundaries' widths, the harmonic vibrations and the thermal expansion come from such a potential. White and Coghlan's isotherm combines the sites. Each energy is corrected, from DFT's stress, for the strain that the cell would release if the grain could swell or the boundary widen. The boundary's stiffness is the potential's.", "check_against_measurements": {"summary": "Fourteen pairs, eleven in Cu or Ni and one each in Al, Pt and Nb, were compared with tracer diffusion, Auger spectra, microanalysis and boundary energies (among them Divinski and co-workers' on Ag, Bi, Ge and Ni in Cu), whose methods can differ by 0.3 eV, and by 0.9 for Fe in Cu. The change between two solutes, which was tested only in Cu and Ni, was 0.28 eV off, against 0.46 for predicting no change (in Cu alone, 0.27 against 0.34), with 17 of 18 large changes in the right direction, and our values were on average 0.2 eV too strong, and up to 0.5, or 0.7 for Co in Nb, a metal that isn't offered because one of our boundaries in it is unsound. The measured values were about 0.6 of ours, so the error grows with the strength, and none stronger than −1.1 eV was checked outside Fe. In Fe, which isn't offered, ten pairs did worse than predicting no change (0.55 against 0.35). Six more pairs, whose measurements are probably only bounds, came out 0.2 to 0.7 eV stronger than those, and nothing checks a solute in Ag, the deepest site or the added volume. The clean boundaries' energies, which the reports print, failed a check against hot metals (0.92 J/m² in Cu, against 0.63).", "properties": {"free energy of segregation to the boundaries": {"bar": "missed, with an error in a change of 0.28 eV on the fourteen pairs that we picked after seeing the measurements and before calculating, which is just at the bar and beats the 0.46 of predicting no change, and of 0.47 eV, with 12 of 18 large changes in the right direction, under the rules as first written, where predicting no change gives 0.39", "least_change_taken_as_resolved": "0.55 eV"}}, "failed": {"a clean boundary's energy": "an error in a change of 0.60 in the logarithm, against a bar of 0.30 and 0.50 for predicting no change"}}, "limits": "Three ordered boundaries stand for a polycrystal's. The sites fill independently, so solutes neither attract nor repel one another, beyond their own images 7 to 10 Å away. Whether the solute would dissolve or precipitate isn't tested. A site is set aside if the boundary rebuilds around it and stays so without the solute. In the small cell one grain can slide about 1 Å towards a solute. Such sites are kept, and their number is rough. A solute with no preference comes out near −0.05 eV, since the sites that are counted can make several monolayers. A solute with spin starts from one state in each cell, and no lower one is sought. In test cells of non-magnetic metals, of which only Cu's had a grain boundary, other starts lowered none by more than 0.13 eV, except Co in Au (0.7 eV).", "values": [{"property": "volume that one dissolved atom adds", "value": 9.758, "unit": "Å³"}, {"property": "free energy of segregation to the boundaries", "value": -0.519, "unit": "eV"}, {"property": "segregation energy at the deepest site that was calculated", "value": -0.887, "unit": "eV"}], "free_energy_of_segregation_eV_by_kelvin": {"400": -0.563, "500": -0.543, "600": -0.527, "700": -0.511, "800": -0.498, "900": -0.485}, "report": "Cu is fcc here, with a = 3.577 Å and a bulk modulus of 163 GPa.\nIn the grain, Hg (in place of one Cu, 12 neighbours at 2.62 Å and the next at 3.59) changes the volume by +9.76 Å³, or +85% of one Cu atom's. The learned potential PET-OMat relaxed that cell, and r²SCAN's forces on it were too small to ask for a further step.\nThe energy to move one Hg from the grain to each site, without vibrations, so that a negative one attracts it. The learned potential PET-OMat picked and first relaxed these sites, and r²SCAN in the DFT code relaxed them further wherever its forces asked for that. A site's number names a place in that clean boundary, and is the same for every solute in this metal. Its count can take in other sites that are nearly alike.\n  Σ5(210) tilt, clean 1.04 J/m² at 0 K:\n    -0.89 eV, counted as 7.0 sites/nm² (in place of one Cu, 0.0 Å from site 3, 12 neighbours at 2.69–2.75 Å and the next at 3.55)\n    -0.54 eV, counted as 14.0 sites/nm² (in place of one Cu, 0.4 Å from site 2, 15 neighbours at 2.56–3.27 Å and the next at 3.59)\n    -0.36 eV, counted as 14.0 sites/nm² (in place of one Cu, 0.2 Å from site 1, with like sites only 2.27 Å apart, 10 neighbours at 2.39–2.79 Å and the next at 3.46)\n  Σ9(221) tilt, clean 0.86 J/m² at 0 K:\n    -0.38 eV, counted as 10.4 sites/nm² (in place of one Cu, 0.2 Å from site 6, with like sites only 2.53 Å apart, 13 neighbours at 2.57–3.21 Å and the next at 3.71)\n    -0.35 eV, counted as 10.4 sites/nm² (in place of one Cu, 0.3 Å from site 3, with like sites only 2.53 Å apart, 11 neighbours at 2.46–2.83 Å and the next at 3.33)\n    -0.29 eV, counted as 5.2 sites/nm² (in place of one Cu, 0.1 Å from site 2, with like sites only 2.53 Å apart, 10 neighbours at 2.50–2.65 Å and the next at 3.37)\n    Sites set aside, since the metal stayed rebuilt in the potential once the solute was gone: 1.\n  Σ5(100) twist, clean 0.87 J/m² at 0 K:\n    -0.71 eV, counted as 6.3 sites/nm² (in place of one Cu, 0.0 Å from site 2, 12 neighbours at 2.68–2.72 Å and the next at 3.50)\n    -0.67 eV, counted as 6.3 sites/nm² (in place of one Cu, 0.2 Å from site 4, 12 neighbours at 2.68–2.72 Å and the next at 3.51)\n    -0.11 eV, counted as 25.0 sites/nm² (in place of one Cu, 0.1 Å from site 3, with like sites only 2.49 Å apart, 12 neighbours at 2.57–2.70 Å and the next at 3.47)\n    Sites set aside, since the metal stayed rebuilt in the potential once the solute was gone: 1.\nTo the three boundaries together, at 650 K and a quarter of a monolayer, the free energy of segregation is -0.52 eV. It would be -0.64 without the vibrations and thermal expansion, which are the learned potential's, on the structures that it relaxed.", "cells": [{"cell": "clean grain", "dft_version": "0.2.0", "k_mesh": [6, 6, 6], "energy_eV": -716173.368090774, "stress_GPa": [[-0.0239, 0.0, -0.0], [0.0, -0.0239, -0.0], [-0.0, -0.0, -0.0239]], "total_site_moment_bohr_magnetons": 0.0, "start_made_by": "the ideal lattice", "start_angstrom": {"symbols": ["Cu", "Cu", "Cu", "Cu", "Cu", "Cu", "Cu", "Cu", "Cu", "Cu", "Cu", "Cu", "Cu", "Cu", "Cu", "Cu", "Cu", "Cu", "Cu", "Cu", "Cu", "Cu", "Cu", "Cu", "Cu", "Cu", "Cu", "Cu", "Cu", "Cu", "Cu", "Cu", "Cu", "Cu", "Cu", "Cu", "Cu", "Cu", "Cu", "Cu", "Cu", "Cu", "Cu", "Cu", "Cu", "Cu", "Cu", "Cu", "Cu", "Cu", "Cu", "Cu", "Cu", "Cu", "Cu", "Cu", "Cu", "Cu", "Cu", "Cu", "Cu", "Cu", "Cu", "Cu", "Cu", "Cu", "Cu", "Cu", "Cu", "Cu", "Cu", "Cu", "Cu", "Cu", "Cu", "Cu", "Cu", "Cu", "Cu", "Cu", "Cu", "Cu", "Cu", "Cu", "Cu", "Cu", "Cu", "Cu", "Cu", "Cu", "Cu", "Cu", "Cu", "Cu", "Cu", "Cu", "Cu", "Cu", "Cu", "Cu", "Cu", "Cu", "Cu", "Cu", "Cu", "Cu", "Cu", "Cu"], "cell": [[10.7304, 0.0, 0.0], [0.0, 10.7304, 0.0], [0.0, 0.0, 10.7304]], "positions": [[0.0, 0.0, 0.0], [0.0, 1.7884, 1.7884], [1.7884, 0.0, 1.7884], [1.7884, 1.7884, 0.0], [0.0, 0.0, 3.5768], [0.0, 1.7884, 5.3652], [1.7884, 0.0, 5.3652], [1.7884, 1.7884, 3.5768], [0.0, 0.0, 7.1536], [0.0, 1.7884, 8.942], [1.7884, 0.0, 8.942], [1.7884, 1.7884, 7.1536], [0.0, 3.5768, 0.0], [0.0, 5.3652, 1.7884], [1.7884, 3.5768, 1.7884], [1.7884, 5.3652, 0.0], [0.0, 3.5768, 3.5768], [0.0, 5.3652, 5.3652], [1.7884, 3.5768, 5.3652], [1.7884, 5.3652, 3.5768], [0.0, 3.5768, 7.1536], [0.0, 5.3652, 8.942], [1.7884, 3.5768, 8.942], [1.7884, 5.3652, 7.1536], [0.0, 7.1536, 0.0], [0.0, 8.942, 1.7884], [1.7884, 7.1536, 1.7884], [1.7884, 8.942, 0.0], [0.0, 7.1536, 3.5768], [0.0, 8.942, 5.3652], [1.7884, 7.1536, 5.3652], [1.7884, 8.942, 3.5768], [0.0, 7.1536, 7.1536], [0.0, 8.942, 8.942], [1.7884, 7.1536, 8.942], [1.7884, 8.942, 7.1536], [3.5768, 0.0, 0.0], [3.5768, 1.7884, 1.7884], [5.3652, 0.0, 1.7884], [5.3652, 1.7884, 0.0], [3.5768, 0.0, 3.5768], [3.5768, 1.7884, 5.3652], [5.3652, 0.0, 5.3652], [5.3652, 1.7884, 3.5768], [3.5768, 0.0, 7.1536], [3.5768, 1.7884, 8.942], [5.3652, 0.0, 8.942], [5.3652, 1.7884, 7.1536], [3.5768, 3.5768, 0.0], [3.5768, 5.3652, 1.7884], [5.3652, 3.5768, 1.7884], [5.3652, 5.3652, 0.0], [3.5768, 3.5768, 3.5768], [3.5768, 5.3652, 5.3652], [5.3652, 3.5768, 5.3652], [5.3652, 5.3652, 3.5768], [3.5768, 3.5768, 7.1536], [3.5768, 5.3652, 8.942], [5.3652, 3.5768, 8.942], [5.3652, 5.3652, 7.1536], [3.5768, 7.1536, 0.0], [3.5768, 8.942, 1.7884], [5.3652, 7.1536, 1.7884], [5.3652, 8.942, 0.0], [3.5768, 7.1536, 3.5768], [3.5768, 8.942, 5.3652], [5.3652, 7.1536, 5.3652], [5.3652, 8.942, 3.5768], [3.5768, 7.1536, 7.1536], [3.5768, 8.942, 8.942], [5.3652, 7.1536, 8.942], [5.3652, 8.942, 7.1536], [7.1536, 0.0, 0.0], [7.1536, 1.7884, 1.7884], [8.942, 0.0, 1.7884], [8.942, 1.7884, 0.0], [7.1536, 0.0, 3.5768], [7.1536, 1.7884, 5.3652], [8.942, 0.0, 5.3652], [8.942, 1.7884, 3.5768], [7.1536, 0.0, 7.1536], [7.1536, 1.7884, 8.942], [8.942, 0.0, 8.942], [8.942, 1.7884, 7.1536], [7.1536, 3.5768, 0.0], [7.1536, 5.3652, 1.7884], [8.942, 3.5768, 1.7884], [8.942, 5.3652, 0.0], [7.1536, 3.5768, 3.5768], [7.1536, 5.3652, 5.3652], [8.942, 3.5768, 5.3652], [8.942, 5.3652, 3.5768], [7.1536, 3.5768, 7.1536], [7.1536, 5.3652, 8.942], [8.942, 3.5768, 8.942], [8.942, 5.3652, 7.1536], [7.1536, 7.1536, 0.0], [7.1536, 8.942, 1.7884], [8.942, 7.1536, 1.7884], [8.942, 8.942, 0.0], [7.1536, 7.1536, 3.5768], [7.1536, 8.942, 5.3652], [8.942, 7.1536, 5.3652], [8.942, 8.942, 3.5768], [7.1536, 7.1536, 7.1536], [7.1536, 8.942, 8.942], [8.942, 7.1536, 8.942], [8.942, 8.942, 7.1536]]}, "relaxed_by_dft_angstrom": {"symbols": ["Cu", "Cu", "Cu", "Cu", "Cu", "Cu", "Cu", "Cu", "Cu", "Cu", "Cu", "Cu", "Cu", "Cu", "Cu", "Cu", "Cu", "Cu", "Cu", "Cu", "Cu", "Cu", "Cu", "Cu", "Cu", "Cu", "Cu", "Cu", "Cu", "Cu", "Cu", "Cu", "Cu", "Cu", "Cu", "Cu", "Cu", "Cu", "Cu", "Cu", "Cu", "Cu", "Cu", "Cu", "Cu", "Cu", "Cu", "Cu", "Cu", "Cu", "Cu", "Cu", "Cu", "Cu", "Cu", "Cu", "Cu", "Cu", "Cu", "Cu", "Cu", "Cu", "Cu", "Cu", "Cu", "Cu", "Cu", "Cu", "Cu", "Cu", "Cu", "Cu", "Cu", "Cu", "Cu", "Cu", "Cu", "Cu", "Cu", "Cu", "Cu", "Cu", "Cu", "Cu", "Cu", "Cu", "Cu", "Cu", "Cu", "Cu", "Cu", "Cu", "Cu", "Cu", "Cu", "Cu", "Cu", "Cu", "Cu", "Cu", "Cu", "Cu", "Cu", "Cu", "Cu", "Cu", "Cu", "Cu"], "cell": [[10.7304, 0.0, 0.0], [0.0, 10.7304, 0.0], [0.0, 0.0, 10.7304]], "positions": [[-0.0, -0.0, -0.0], [-0.0, 1.7884, 1.7884], [1.7884, -0.0, 1.7884], [1.7884, 1.7884, -0.0], [-0.0, -0.0, 3.5768], [-0.0, 1.7884, 5.3652], [1.7884, -0.0, 5.3652], [1.7884, 1.7884, 3.5768], [-0.0, -0.0, 7.1536], [-0.0, 1.7884, 8.942], [1.7884, -0.0, 8.942], [1.7884, 1.7884, 7.1536], [-0.0, 3.5768, -0.0], [-0.0, 5.3652, 1.7884], [1.7884, 3.5768, 1.7884], [1.7884, 5.3652, -0.0], [-0.0, 3.5768, 3.5768], [-0.0, 5.3652, 5.3652], [1.7884, 3.5768, 5.3652], [1.7884, 5.3652, 3.5768], [-0.0, 3.5768, 7.1536], [-0.0, 5.3652, 8.942], [1.7884, 3.5768, 8.942], [1.7884, 5.3652, 7.1536], [-0.0, 7.1536, -0.0], [-0.0, 8.942, 1.7884], [1.7884, 7.1536, 1.7884], [1.7884, 8.942, -0.0], [-0.0, 7.1536, 3.5768], [-0.0, 8.942, 5.3652], [1.7884, 7.1536, 5.3652], [1.7884, 8.942, 3.5768], [-0.0, 7.1536, 7.1536], [-0.0, 8.942, 8.942], [1.7884, 7.1536, 8.942], [1.7884, 8.942, 7.1536], [3.5768, -0.0, -0.0], [3.5768, 1.7884, 1.7884], [5.3652, -0.0, 1.7884], [5.3652, 1.7884, -0.0], [3.5768, -0.0, 3.5768], [3.5768, 1.7884, 5.3652], [5.3652, -0.0, 5.3652], [5.3652, 1.7884, 3.5768], [3.5768, -0.0, 7.1536], [3.5768, 1.7884, 8.942], [5.3652, -0.0, 8.942], [5.3652, 1.7884, 7.1536], [3.5768, 3.5768, -0.0], [3.5768, 5.3652, 1.7884], [5.3652, 3.5768, 1.7884], [5.3652, 5.3652, -0.0], [3.5768, 3.5768, 3.5768], [3.5768, 5.3652, 5.3652], [5.3652, 3.5768, 5.3652], [5.3652, 5.3652, 3.5768], [3.5768, 3.5768, 7.1536], [3.5768, 5.3652, 8.942], [5.3652, 3.5768, 8.942], [5.3652, 5.3652, 7.1536], [3.5768, 7.1536, -0.0], [3.5768, 8.942, 1.7884], [5.3652, 7.1536, 1.7884], [5.3652, 8.942, -0.0], [3.5768, 7.1536, 3.5768], [3.5768, 8.942, 5.3652], [5.3652, 7.1536, 5.3652], [5.3652, 8.942, 3.5768], [3.5768, 7.1536, 7.1536], [3.5768, 8.942, 8.942], [5.3652, 7.1536, 8.942], [5.3652, 8.942, 7.1536], [7.1536, -0.0, -0.0], [7.1536, 1.7884, 1.7884], [8.942, -0.0, 1.7884], [8.942, 1.7884, -0.0], [7.1536, -0.0, 3.5768], [7.1536, 1.7884, 5.3652], [8.942, -0.0, 5.3652], [8.942, 1.7884, 3.5768], [7.1536, -0.0, 7.1536], [7.1536, 1.7884, 8.942], [8.942, -0.0, 8.942], [8.942, 1.7884, 7.1536], [7.1536, 3.5768, -0.0], [7.1536, 5.3652, 1.7884], [8.942, 3.5768, 1.7884], [8.942, 5.3652, -0.0], [7.1536, 3.5768, 3.5768], [7.1536, 5.3652, 5.3652], [8.942, 3.5768, 5.3652], [8.942, 5.3652, 3.5768], [7.1536, 3.5768, 7.1536], [7.1536, 5.3652, 8.942], [8.942, 3.5768, 8.942], [8.942, 5.3652, 7.1536], [7.1536, 7.1536, -0.0], [7.1536, 8.942, 1.7884], [8.942, 7.1536, 1.7884], [8.942, 8.942, -0.0], [7.1536, 7.1536, 3.5768], [7.1536, 8.942, 5.3652], [8.942, 7.1536, 5.3652], [8.942, 8.942, 3.5768], [7.1536, 7.1536, 7.1536], [7.1536, 8.942, 8.942], [8.942, 7.1536, 8.942], [8.942, 8.942, 7.1536]]}}, {"cell": "grain with one Hg", "site": "in place of one Cu, 12 neighbours at 2.62 Å and the next at 3.59", "energy_from_the_grain_eV": 0.0, "k_mesh": [6, 6, 6], "energy_eV": -723369.1176660832, "stress_GPa": [[-1.3129, -0.0, -0.0], [-0.0, -1.3129, -0.0], [-0.0, -0.0, -1.3129]], "total_site_moment_bohr_magnetons": 0.0, "start_made_by": "relaxation in the learned potential PET-OMat", "start_angstrom": {"symbols": ["Hg", "Cu", "Cu", "Cu", "Cu", "Cu", "Cu", "Cu", "Cu", "Cu", "Cu", "Cu", "Cu", "Cu", "Cu", "Cu", "Cu", "Cu", "Cu", "Cu", "Cu", "Cu", "Cu", "Cu", "Cu", "Cu", "Cu", "Cu", "Cu", "Cu", "Cu", "Cu", "Cu", "Cu", "Cu", "Cu", "Cu", "Cu", "Cu", "Cu", "Cu", "Cu", "Cu", "Cu", "Cu", "Cu", "Cu", "Cu", "Cu", "Cu", "Cu", "Cu", "Cu", "Cu", "Cu", "Cu", "Cu", "Cu", "Cu", "Cu", "Cu", "Cu", "Cu", "Cu", "Cu", "Cu", "Cu", "Cu", "Cu", "Cu", "Cu", "Cu", "Cu", "Cu", "Cu", "Cu", "Cu", "Cu", "Cu", "Cu", "Cu", "Cu", "Cu", "Cu", "Cu", "Cu", "Cu", "Cu", "Cu", "Cu", "Cu", "Cu", "Cu", "Cu", "Cu", "Cu", "Cu", "Cu", "Cu", "Cu", "Cu", "Cu", "Cu", "Cu", "Cu", "Cu", "Cu", "Cu"], "cell": [[10.7304, 0.0, 0.0], [0.0, 10.7304, 0.0], [0.0, 0.0, 10.7304]], "positions": [[0.001141, 0.002503, 0.005775], [0.001141, 1.855269, 1.858541], [1.853907, 0.002503, 1.858541], [1.853907, 1.855269, 0.005775], [0.001141, 0.002503, 3.59093], [0.001141, 1.794948, 5.370975], [1.793586, 0.002503, 5.370975], [1.800154, 1.801516, 3.598796], [0.001141, 0.002503, 7.15102], [0.001141, 1.855269, 8.883409], [1.853907, 0.002503, 8.883409], [1.800154, 1.801516, 7.143154], [0.001141, 3.587658, 0.005775], [0.001141, 5.367703, 1.79822], [1.800154, 3.595525, 1.804788], [1.793586, 5.367703, 0.005775], [0.001141, 3.59816, 3.601432], [0.001141, 5.367703, 5.370975], [1.795904, 3.585744, 5.370975], [1.795904, 5.367703, 3.589016], [0.001141, 3.59816, 7.140518], [0.001141, 5.367703, 8.94373], [1.800154, 3.595525, 8.937162], [1.795904, 5.367703, 7.152934], [0.001141, 7.147748, 0.005775], [0.001141, 8.880138, 1.858541], [1.800154, 7.139882, 1.804788], [1.853907, 8.880138, 0.005775], [0.001141, 7.137246, 3.601432], [0.001141, 8.940459, 5.370975], [1.795904, 7.149662, 5.370975], [1.800154, 8.933891, 3.598796], [0.001141, 7.137246, 7.140518], [0.001141, 8.880138, 8.883409], [1.800154, 7.139882, 8.937162], [1.800154, 8.933891, 7.143154], [3.586296, 0.002503, 0.005775], [3.594163, 1.801516, 1.804788], [5.366341, 0.002503, 1.79822], [5.366341, 1.794948, 0.005775], [3.596798, 0.002503, 3.601432], [3.584382, 1.797266, 5.370975], [5.366341, 0.002503, 5.370975], [5.366341, 1.797266, 3.589016], [3.596798, 0.002503, 7.140518], [3.594163, 1.801516, 8.937162], [5.366341, 0.002503, 8.94373], [5.366341, 1.797266, 7.152934], [3.596798, 3.59816, 0.005775], [3.584382, 5.367703, 1.800537], [5.366341, 3.585744, 1.800537], [5.366341, 5.367703, 0.005775], [3.583613, 3.584975, 3.588246], [3.582483, 5.367703, 5.370975], [5.366341, 3.583844, 5.370975], [5.366341, 5.367703, 3.587116], [3.583613, 3.584975, 7.153703], [3.584382, 5.367703, 8.941413], [5.366341, 3.585744, 8.941413], [5.366341, 5.367703, 7.154834], [3.596798, 7.137246, 0.005775], [3.594163, 8.933891, 1.804788], [5.366341, 7.149662, 1.800537], [5.366341, 8.940459, 0.005775], [3.583613, 7.150432, 3.588246], [3.584382, 8.938141, 5.370975], [5.366341, 7.151562, 5.370975], [5.366341, 8.938141, 3.589016], [3.583613, 7.150432, 7.153703], [3.594163, 8.933891, 8.937162], [5.366341, 7.149662, 8.941413], [5.366341, 8.938141, 7.152934], [7.146387, 0.002503, 0.005775], [7.13852, 1.801516, 1.804788], [8.878776, 0.002503, 1.858541], [8.878776, 1.855269, 0.005775], [7.135885, 0.002503, 3.601432], [7.148301, 1.797266, 5.370975], [8.939097, 0.002503, 5.370975], [8.932529, 1.801516, 3.598796], [7.135885, 0.002503, 7.140518], [7.13852, 1.801516, 8.937162], [8.878776, 0.002503, 8.883409], [8.932529, 1.801516, 7.143154], [7.135885, 3.59816, 0.005775], [7.148301, 5.367703, 1.800537], [8.932529, 3.595525, 1.804788], [8.939097, 5.367703, 0.005775], [7.14907, 3.584975, 3.588246], [7.1502, 5.367703, 5.370975], [8.936779, 3.585744, 5.370975], [8.936779, 5.367703, 3.589016], [7.14907, 3.584975, 7.153703], [7.148301, 5.367703, 8.941413], [8.932529, 3.595525, 8.937162], [8.936779, 5.367703, 7.152934], [7.135885, 7.137246, 0.005775], [7.13852, 8.933891, 1.804788], [8.932529, 7.139882, 1.804788], [8.878776, 8.880138, 0.005775], [7.14907, 7.150432, 3.588246], [7.148301, 8.938141, 5.370975], [8.936779, 7.149662, 5.370975], [8.932529, 8.933891, 3.598796], [7.14907, 7.150432, 7.153703], [7.13852, 8.933891, 8.937162], [8.932529, 7.139882, 8.937162], [8.932529, 8.933891, 7.143154]]}, "relaxed_by_dft_angstrom": {"symbols": ["Hg", "Cu", "Cu", "Cu", "Cu", "Cu", "Cu", "Cu", "Cu", "Cu", "Cu", "Cu", "Cu", "Cu", "Cu", "Cu", "Cu", "Cu", "Cu", "Cu", "Cu", "Cu", "Cu", "Cu", "Cu", "Cu", "Cu", "Cu", "Cu", "Cu", "Cu", "Cu", "Cu", "Cu", "Cu", "Cu", "Cu", "Cu", "Cu", "Cu", "Cu", "Cu", "Cu", "Cu", "Cu", "Cu", "Cu", "Cu", "Cu", "Cu", "Cu", "Cu", "Cu", "Cu", "Cu", "Cu", "Cu", "Cu", "Cu", "Cu", "Cu", "Cu", "Cu", "Cu", "Cu", "Cu", "Cu", "Cu", "Cu", "Cu", "Cu", "Cu", "Cu", "Cu", "Cu", "Cu", "Cu", "Cu", "Cu", "Cu", "Cu", "Cu", "Cu", "Cu", "Cu", "Cu", "Cu", "Cu", "Cu", "Cu", "Cu", "Cu", "Cu", "Cu", "Cu", "Cu", "Cu", "Cu", "Cu", "Cu", "Cu", "Cu", "Cu", "Cu", "Cu", "Cu", "Cu", "Cu"], "cell": [[10.7304, 0.0, 0.0], [0.0, 10.7304, 0.0], [0.0, 0.0, 10.7304]], "positions": [[0.001141, 0.002503, 0.005775], [0.001141, 1.855269, 1.858541], [1.853907, 0.002503, 1.858541], [1.853907, 1.855269, 0.005775], [0.001141, 0.002503, 3.59093], [0.001141, 1.794948, 5.370975], [1.793586, 0.002503, 5.370975], [1.800154, 1.801516, 3.598796], [0.001141, 0.002503, 7.15102], [0.001141, 1.855269, 8.883409], [1.853907, 0.002503, 8.883409], [1.800154, 1.801516, 7.143154], [0.001141, 3.587658, 0.005775], [0.001141, 5.367703, 1.79822], [1.800154, 3.595525, 1.804788], [1.793586, 5.367703, 0.005775], [0.001141, 3.59816, 3.601432], [0.001141, 5.367703, 5.370975], [1.795904, 3.585744, 5.370975], [1.795904, 5.367703, 3.589016], [0.001141, 3.59816, 7.140518], [0.001141, 5.367703, 8.94373], [1.800154, 3.595525, 8.937162], [1.795904, 5.367703, 7.152934], [0.001141, 7.147748, 0.005775], [0.001141, 8.880138, 1.858541], [1.800154, 7.139882, 1.804788], [1.853907, 8.880138, 0.005775], [0.001141, 7.137246, 3.601432], [0.001141, 8.940459, 5.370975], [1.795904, 7.149662, 5.370975], [1.800154, 8.933891, 3.598796], [0.001141, 7.137246, 7.140518], [0.001141, 8.880138, 8.883409], [1.800154, 7.139882, 8.937162], [1.800154, 8.933891, 7.143154], [3.586296, 0.002503, 0.005775], [3.594163, 1.801516, 1.804788], [5.366341, 0.002503, 1.79822], [5.366341, 1.794948, 0.005775], [3.596798, 0.002503, 3.601432], [3.584382, 1.797266, 5.370975], [5.366341, 0.002503, 5.370975], [5.366341, 1.797266, 3.589016], [3.596798, 0.002503, 7.140518], [3.594163, 1.801516, 8.937162], [5.366341, 0.002503, 8.94373], [5.366341, 1.797266, 7.152934], [3.596798, 3.59816, 0.005775], [3.584382, 5.367703, 1.800537], [5.366341, 3.585744, 1.800537], [5.366341, 5.367703, 0.005775], [3.583613, 3.584975, 3.588246], [3.582483, 5.367703, 5.370975], [5.366341, 3.583844, 5.370975], [5.366341, 5.367703, 3.587116], [3.583613, 3.584975, 7.153703], [3.584382, 5.367703, 8.941413], [5.366341, 3.585744, 8.941413], [5.366341, 5.367703, 7.154834], [3.596798, 7.137246, 0.005775], [3.594163, 8.933891, 1.804788], [5.366341, 7.149662, 1.800537], [5.366341, 8.940459, 0.005775], [3.583613, 7.150432, 3.588246], [3.584382, 8.938141, 5.370975], [5.366341, 7.151562, 5.370975], [5.366341, 8.938141, 3.589016], [3.583613, 7.150432, 7.153703], [3.594163, 8.933891, 8.937162], [5.366341, 7.149662, 8.941413], [5.366341, 8.938141, 7.152934], [7.146386, 0.002503, 0.005775], [7.13852, 1.801516, 1.804788], [8.878776, 0.002503, 1.858541], [8.878776, 1.855269, 0.005775], [7.135884, 0.002503, 3.601432], [7.1483, 1.797266, 5.370975], [8.939097, 0.002503, 5.370975], [8.932529, 1.801516, 3.598796], [7.135884, 0.002503, 7.140518], [7.13852, 1.801516, 8.937162], [8.878776, 0.002503, 8.883409], [8.932529, 1.801516, 7.143154], [7.135884, 3.59816, 0.005775], [7.1483, 5.367703, 1.800537], [8.932529, 3.595525, 1.804788], [8.939097, 5.367703, 0.005775], [7.14907, 3.584975, 3.588246], [7.1502, 5.367703, 5.370975], [8.936779, 3.585744, 5.370975], [8.936779, 5.367703, 3.589016], [7.14907, 3.584975, 7.153703], [7.1483, 5.367703, 8.941413], [8.932529, 3.595525, 8.937162], [8.936779, 5.367703, 7.152934], [7.135884, 7.137246, 0.005775], [7.13852, 8.933891, 1.804788], [8.932529, 7.139882, 1.804788], [8.878776, 8.880138, 0.005775], [7.14907, 7.150432, 3.588246], [7.1483, 8.938141, 5.370975], [8.936779, 7.149662, 5.370975], [8.932529, 8.933891, 3.598796], [7.14907, 7.150432, 7.153703], [7.13852, 8.933891, 8.937162], [8.932529, 7.139882, 8.937162], [8.932529, 8.933891, 7.143154]]}}, {"cell": "clean Σ5(210) tilt boundary", "dft_version": "0.2.0", "k_mesh": [5, 4, 2], "energy_eV": -583541.2245810655, "stress_GPa": [[1.6863, 0.0022, -0.0422], [0.0022, 2.2322, -0.0148], [-0.0422, -0.0148, 0.4077]], "total_site_moment_bohr_magnetons": 0.0, "start_made_by": "relaxation in the learned potential PET-OMat", "start_angstrom": {"symbols": ["Cu", "Cu", "Cu", "Cu", "Cu", "Cu", "Cu", "Cu", "Cu", "Cu", "Cu", "Cu", "Cu", "Cu", "Cu", "Cu", "Cu", "Cu", "Cu", "Cu", "Cu", "Cu", "Cu", "Cu", "Cu", "Cu", "Cu", "Cu", "Cu", "Cu", "Cu", "Cu", "Cu", "Cu", "Cu", "Cu", "Cu", "Cu", "Cu", "Cu", "Cu", "Cu", "Cu", "Cu", "Cu", "Cu", "Cu", "Cu", "Cu", "Cu", "Cu", "Cu", "Cu", "Cu", "Cu", "Cu", "Cu", "Cu", "Cu", "Cu", "Cu", "Cu", "Cu", "Cu", "Cu", "Cu", "Cu", "Cu", "Cu", "Cu", "Cu", "Cu", "Cu", "Cu", "Cu", "Cu", "Cu", "Cu", "Cu", "Cu", "Cu", "Cu", "Cu", "Cu", "Cu", "Cu", "Cu", "Cu"], "cell": [[7.1536, 0.0, 0.0], [0.0, 7.997968, -0.0], [1.758593, 0.866447, 18.300013]], "positions": [[3.562939, 0.94351, 14.136372], [5.345896, 2.512504, 15.267033], [3.558247, 4.099285, 15.811182], [3.557075, 1.659672, 16.693875], [5.344671, 3.305756, 17.542357], [7.162472, 0.019972, 0.011272], [1.796867, 1.599619, 0.7802], [3.584463, 3.245703, 1.628682], [3.583291, 0.806091, 2.511375], [1.795642, 2.392871, 3.055524], [1.790199, 7.960849, 4.186185], [5.35631, 2.478692, 12.999108], [3.5673, 4.066663, 12.468196], [3.568505, 1.630725, 11.571535], [5.35801, 3.269943, 10.727348], [1.781552, 0.850951, 9.980081], [3.570769, 2.452688, 9.161279], [5.359986, 4.054424, 8.342476], [1.783528, 1.635432, 7.595209], [3.573033, 3.27465, 6.751022], [3.574239, 0.838712, 5.854361], [1.785228, 2.426683, 5.32345], [5.351339, 4.942494, 14.136372], [7.134296, 6.511488, 15.267033], [5.346647, 8.098268, 15.811182], [5.345475, 5.658656, 16.693875], [7.133071, 7.30474, 17.542357], [1.797272, 4.018956, 0.011272], [3.585267, 5.598603, 0.7802], [5.372863, 7.244687, 1.628682], [5.371691, 4.805074, 2.511375], [3.584042, 6.391855, 3.055524], [3.578599, 3.961865, 4.186185], [7.14471, 6.477676, 12.999108], [5.3557, 8.065647, 12.468196], [5.356905, 5.629709, 11.571535], [7.14641, 7.268927, 10.727348], [3.569952, 4.849935, 9.980081], [5.359169, 6.451671, 9.161279], [7.148386, 8.053408, 8.342476], [3.571928, 5.634416, 7.595209], [5.361433, 7.273634, 6.751022], [5.362639, 4.837696, 5.854361], [3.573628, 6.425667, 5.32345], [7.139739, 0.94351, 14.136372], [1.769096, 2.512504, 15.267033], [7.135047, 4.099285, 15.811182], [7.133875, 1.659672, 16.693875], [1.767871, 3.305756, 17.542357], [3.585672, 0.019972, 0.011272], [5.373667, 1.599619, 0.7802], [7.161263, 3.245703, 1.628682], [7.160091, 0.806091, 2.511375], [5.372442, 2.392871, 3.055524], [5.366999, 7.960849, 4.186185], [1.77951, 2.478692, 12.999108], [7.1441, 4.066663, 12.468196], [7.145305, 1.630725, 11.571535], [1.78121, 3.269943, 10.727348], [5.358352, 0.850951, 9.980081], [7.147569, 2.452688, 9.161279], [1.783186, 4.054424, 8.342476], [5.360328, 1.635432, 7.595209], [7.149833, 3.27465, 6.751022], [7.151039, 0.838712, 5.854361], [5.362028, 2.426683, 5.32345], [1.774539, 4.942494, 14.136372], [3.557496, 6.511488, 15.267033], [1.769847, 8.098268, 15.811182], [1.768675, 5.658656, 16.693875], [3.556271, 7.30474, 17.542357], [5.374072, 4.018956, 0.011272], [7.162067, 5.598603, 0.7802], [1.796063, 7.244687, 1.628682], [1.794891, 4.805074, 2.511375], [7.160842, 6.391855, 3.055524], [7.155399, 3.961865, 4.186185], [3.56791, 6.477676, 12.999108], [1.7789, 8.065647, 12.468196], [1.780105, 5.629709, 11.571535], [3.56961, 7.268927, 10.727348], [7.146752, 4.849935, 9.980081], [1.782369, 6.451671, 9.161279], [3.571586, 8.053408, 8.342476], [7.148728, 5.634416, 7.595209], [1.784633, 7.273634, 6.751022], [1.785839, 4.837696, 5.854361], [7.150428, 6.425667, 5.32345]]}, "relaxed_by_dft_angstrom": {"symbols": ["Cu", "Cu", "Cu", "Cu", "Cu", "Cu", "Cu", "Cu", "Cu", "Cu", "Cu", "Cu", "Cu", "Cu", "Cu", "Cu", "Cu", "Cu", "Cu", "Cu", "Cu", "Cu", "Cu", "Cu", "Cu", "Cu", "Cu", "Cu", "Cu", "Cu", "Cu", "Cu", "Cu", "Cu", "Cu", "Cu", "Cu", "Cu", "Cu", "Cu", "Cu", "Cu", "Cu", "Cu", "Cu", "Cu", "Cu", "Cu", "Cu", "Cu", "Cu", "Cu", "Cu", "Cu", "Cu", "Cu", "Cu", "Cu", "Cu", "Cu", "Cu", "Cu", "Cu", "Cu", "Cu", "Cu", "Cu", "Cu", "Cu", "Cu", "Cu", "Cu", "Cu", "Cu", "Cu", "Cu", "Cu", "Cu", "Cu", "Cu", "Cu", "Cu", "Cu", "Cu", "Cu", "Cu", "Cu", "Cu"], "cell": [[7.1536, 0.0, 0.0], [0.0, 7.997968, 0.0], [1.758593, 0.866447, 18.300013]], "positions": [[3.562939, 0.94351, 14.136372], [5.345896, 2.512504, 15.267033], [3.558247, 4.099284, 15.811182], [3.557075, 1.659672, 16.693875], [5.344671, 3.305756, 17.542357], [7.162473, 0.019972, 0.011272], [1.796867, 1.599619, 0.7802], [3.584463, 3.245703, 1.628682], [3.583291, 0.806091, 2.511375], [1.795642, 2.392871, 3.055524], [1.790199, 7.960849, 4.186185], [5.35631, 2.478692, 12.999108], [3.5673, 4.066663, 12.468196], [3.568505, 1.630725, 11.571535], [5.35801, 3.269943, 10.727348], [1.781552, 0.850951, 9.980081], [3.570769, 2.452687, 9.161279], [5.359986, 4.054424, 8.342476], [1.783528, 1.635432, 7.595209], [3.573033, 3.27465, 6.751022], [3.574239, 0.838712, 5.854361], [1.785228, 2.426683, 5.32345], [5.351339, 4.942494, 14.136372], [7.134296, 6.511488, 15.267033], [5.346647, 8.098268, 15.811182], [5.345475, 5.658656, 16.693875], [7.133071, 7.30474, 17.542357], [1.797273, 4.018956, 0.011272], [3.585267, 5.598603, 0.7802], [5.372863, 7.244687, 1.628682], [5.371691, 4.805075, 2.511375], [3.584042, 6.391855, 3.055524], [3.578599, 3.961865, 4.186185], [7.14471, 6.477676, 12.999108], [5.3557, 8.065647, 12.468196], [5.356905, 5.629709, 11.571535], [7.14641, 7.268927, 10.727348], [3.569952, 4.849935, 9.980081], [5.359169, 6.451672, 9.161279], [7.148386, 8.053408, 8.342476], [3.571928, 5.634416, 7.595209], [5.361433, 7.273634, 6.751022], [5.362639, 4.837696, 5.854361], [3.573628, 6.425667, 5.32345], [7.139739, 0.94351, 14.136372], [1.769096, 2.512504, 15.267033], [7.135047, 4.099284, 15.811182], [7.133875, 1.659672, 16.693875], [1.767871, 3.305756, 17.542357], [3.585673, 0.019972, 0.011272], [5.373667, 1.599619, 0.7802], [7.161263, 3.245703, 1.628682], [7.160091, 0.806091, 2.511375], [5.372442, 2.392871, 3.055524], [5.366999, 7.960849, 4.186185], [1.77951, 2.478692, 12.999108], [7.1441, 4.066663, 12.468196], [7.145305, 1.630725, 11.571535], [1.78121, 3.269943, 10.727348], [5.358352, 0.850951, 9.980081], [7.147569, 2.452687, 9.161279], [1.783186, 4.054424, 8.342476], [5.360328, 1.635432, 7.595209], [7.149833, 3.27465, 6.751022], [7.151039, 0.838712, 5.854361], [5.362028, 2.426683, 5.32345], [1.774539, 4.942494, 14.136372], [3.557496, 6.511488, 15.267033], [1.769847, 8.098268, 15.811182], [1.768675, 5.658656, 16.693875], [3.556271, 7.30474, 17.542357], [5.374073, 4.018956, 0.011272], [7.162067, 5.598603, 0.7802], [1.796063, 7.244687, 1.628682], [1.794891, 4.805075, 2.511375], [7.160842, 6.391855, 3.055524], [7.155399, 3.961865, 4.186185], [3.56791, 6.477676, 12.999108], [1.7789, 8.065647, 12.468196], [1.780105, 5.629709, 11.571535], [3.56961, 7.268927, 10.727348], [7.146752, 4.849935, 9.980081], [1.782369, 6.451672, 9.161279], [3.571586, 8.053408, 8.342476], [7.148728, 5.634416, 7.595209], [1.784633, 7.273634, 6.751022], [1.785839, 4.837696, 5.854361], [7.150428, 6.425667, 5.32345]]}}, {"cell": "Σ5(210) tilt boundary with one Hg", "site": "in place of one Cu, 0.0 Å from site 3, 12 neighbours at 2.69–2.75 Å and the next at 3.55", "energy_from_the_grain_eV": -0.887, "k_mesh": [5, 4, 2], "energy_eV": -590737.8640137507, "stress_GPa": [[0.6554, 0.0048, -0.0596], [0.0048, 1.091, 0.0205], [-0.0596, 0.0205, -1.0217]], "total_site_moment_bohr_magnetons": 0.0, "start_made_by": "relaxation in the learned potential PET-OMat", "start_angstrom": {"symbols": ["Cu", "Cu", "Cu", "Cu", "Cu", "Cu", "Cu", "Cu", "Cu", "Cu", "Cu", "Cu", "Cu", "Cu", "Cu", "Cu", "Cu", "Cu", "Cu", "Cu", "Cu", "Cu", "Cu", "Cu", "Cu", "Cu", "Cu", "Cu", "Cu", "Cu", "Cu", "Cu", "Cu", "Cu", "Cu", "Cu", "Cu", "Cu", "Cu", "Cu", "Cu", "Cu", "Cu", "Cu", "Cu", "Cu", "Cu", "Cu", "Cu", "Cu", "Cu", "Cu", "Cu", "Cu", "Cu", "Cu", "Cu", "Cu", "Cu", "Cu", "Cu", "Cu", "Cu", "Cu", "Cu", "Cu", "Cu", "Cu", "Cu", "Cu", "Cu", "Cu", "Cu", "Cu", "Cu", "Cu", "Hg", "Cu", "Cu", "Cu", "Cu", "Cu", "Cu", "Cu", "Cu", "Cu", "Cu", "Cu"], "cell": [[7.1536, 0.0, 0.0], [0.0, 7.997968, 0.0], [1.758593, 0.866447, 18.300013]], "positions": [[3.56302, 0.93849, 14.140264], [5.346426, 2.501926, 15.263018], [3.558942, 4.092613, 15.781844], [3.55481, 1.658811, 16.680117], [5.344722, 3.307726, 17.513983], [7.162398, 0.03064, 0.000943], [1.799265, 1.607677, 0.755973], [3.583939, 3.249722, 1.572906], [3.582211, 0.786137, 2.466073], [1.862941, 2.378412, 3.041764], [1.803503, 7.981015, 4.190978], [5.355609, 2.470484, 13.00755], [3.56709, 4.058939, 12.489465], [3.568626, 1.620543, 11.594288], [5.358033, 3.267235, 10.756136], [1.780535, 0.848084, 10.011421], [3.570773, 2.449075, 9.20497], [5.360804, 4.055443, 8.396396], [1.786072, 1.637735, 7.634302], [3.573197, 3.270762, 6.819047], [3.574429, 0.810182, 5.911585], [1.853556, 2.400729, 5.350697], [5.35165, 4.943229, 14.134611], [7.135424, 6.510408, 15.263414], [5.346455, 8.09262, 15.800696], [5.345615, 5.659218, 16.672674], [7.138114, 7.312404, 17.528836], [1.796384, 4.022171, -0.03662], [3.584826, 5.620441, 0.745986], [5.370716, 7.26391, 1.608046], [5.332276, 4.827631, 2.3981], [3.583724, 6.401613, 3.053565], [3.579094, 4.008582, 4.191176], [7.143954, 6.471387, 13.003132], [5.355317, 8.056726, 12.489097], [5.357495, 5.625257, 11.585928], [7.146351, 7.267547, 10.743176], [3.570024, 4.850558, 10.011426], [5.362436, 6.455912, 9.185739], [7.148536, 8.060042, 8.365248], [3.572221, 5.652451, 7.636777], [5.360721, 7.28535, 6.779846], [5.323013, 4.853053, 5.975171], [3.573544, 6.427456, 5.331591], [7.140552, 0.938514, 14.140548], [1.769066, 2.504074, 15.260273], [7.13485, 4.093064, 15.781813], [7.136157, 1.658402, 16.679988], [1.767757, 3.304824, 17.512731], [3.585609, 0.029072, -0.01767], [5.370952, 1.607622, 0.755876], [7.161382, 3.221796, 1.563654], [7.160167, 0.841168, 2.502511], [5.30348, 2.376765, 3.041181], [5.353706, 7.980663, 4.191081], [1.780024, 2.469758, 13.005622], [7.144325, 4.058759, 12.490841], [7.144987, 1.621273, 11.595572], [1.780738, 3.267438, 10.755099], [5.359437, 0.84802, 10.011165], [7.147316, 2.446414, 9.205477], [1.782326, 4.055941, 8.396041], [5.357931, 1.637567, 7.633783], [7.149584, 3.242985, 6.828822], [7.15103, 0.863483, 5.87639], [5.294706, 2.401569, 5.35023], [1.77486, 4.943221, 14.133425], [3.556317, 6.50975, 15.263798], [1.770081, 8.094042, 15.803501], [1.768455, 5.65728, 16.674146], [3.551187, 7.31266, 17.528691], [5.374884, 4.021937, -0.036395], [7.161927, 5.607757, 0.761047], [1.797311, 7.263356, 1.607965], [1.833635, 4.827583, 2.39952], [7.160025, 6.462596, 3.036847], [7.154999, 3.99012, 4.191772], [3.568239, 6.469901, 13.003766], [1.779081, 8.055997, 12.489293], [1.779422, 5.625201, 11.586295], [3.569529, 7.265987, 10.745487], [7.146675, 4.849502, 10.010023], [1.779152, 6.455878, 9.185649], [3.57166, 8.059418, 8.379932], [7.148516, 5.640511, 7.623185], [1.785401, 7.285811, 6.779502], [1.825306, 4.852877, 5.975769], [7.150676, 6.482761, 5.346139]]}, "relaxed_by_dft_angstrom": {"symbols": ["Cu", "Cu", "Cu", "Cu", "Cu", "Cu", "Cu", "Cu", "Cu", "Cu", "Cu", "Cu", "Cu", "Cu", "Cu", "Cu", "Cu", "Cu", "Cu", "Cu", "Cu", "Cu", "Cu", "Cu", "Cu", "Cu", "Cu", "Cu", "Cu", "Cu", "Cu", "Cu", "Cu", "Cu", "Cu", "Cu", "Cu", "Cu", "Cu", "Cu", "Cu", "Cu", "Cu", "Cu", "Cu", "Cu", "Cu", "Cu", "Cu", "Cu", "Cu", "Cu", "Cu", "Cu", "Cu", "Cu", "Cu", "Cu", "Cu", "Cu", "Cu", "Cu", "Cu", "Cu", "Cu", "Cu", "Cu", "Cu", "Cu", "Cu", "Cu", "Cu", "Cu", "Cu", "Cu", "Cu", "Hg", "Cu", "Cu", "Cu", "Cu", "Cu", "Cu", "Cu", "Cu", "Cu", "Cu", "Cu"], "cell": [[7.1536, 0.0, 0.0], [0.0, 7.997968, 0.0], [1.758593, 0.866447, 18.300013]], "positions": [[3.56302, 0.93849, 14.140264], [5.346426, 2.501926, 15.263018], [3.558942, 4.092613, 15.781844], [3.55481, 1.658811, 16.680117], [5.344722, 3.307726, 17.513983], [7.162398, 0.03064, 0.000943], [1.799265, 1.607677, 0.755973], [3.583939, 3.249722, 1.572906], [3.582211, 0.786137, 2.466073], [1.862941, 2.378412, 3.041764], [1.803503, 7.981015, 4.190978], [5.355609, 2.470484, 13.00755], [3.56709, 4.058939, 12.489465], [3.568626, 1.620543, 11.594288], [5.358033, 3.267235, 10.756136], [1.780535, 0.848084, 10.011421], [3.570773, 2.449075, 9.20497], [5.360804, 4.055443, 8.396396], [1.786072, 1.637735, 7.634302], [3.573197, 3.270762, 6.819047], [3.574429, 0.810182, 5.911585], [1.853556, 2.400729, 5.350697], [5.35165, 4.943229, 14.134611], [7.135424, 6.510408, 15.263414], [5.346455, 8.09262, 15.800696], [5.345615, 5.659218, 16.672674], [7.138114, 7.312404, 17.528836], [1.796384, 4.022171, -0.03662], [3.584826, 5.620441, 0.745986], [5.370716, 7.26391, 1.608046], [5.332276, 4.827631, 2.3981], [3.583724, 6.401613, 3.053565], [3.579094, 4.008582, 4.191176], [7.143954, 6.471387, 13.003132], [5.355317, 8.056726, 12.489097], [5.357495, 5.625257, 11.585928], [7.146351, 7.267547, 10.743176], [3.570024, 4.850558, 10.011426], [5.362436, 6.455912, 9.185739], [7.148536, 8.060042, 8.365248], [3.572221, 5.652451, 7.636777], [5.360721, 7.28535, 6.779846], [5.323013, 4.853053, 5.975171], [3.573544, 6.427456, 5.331591], [7.140552, 0.938514, 14.140548], [1.769066, 2.504074, 15.260273], [7.13485, 4.093064, 15.781813], [7.136157, 1.658402, 16.679988], [1.767757, 3.304824, 17.512731], [3.585609, 0.029072, -0.01767], [5.370952, 1.607622, 0.755876], [7.161382, 3.221796, 1.563654], [7.160167, 0.841168, 2.502511], [5.30348, 2.376765, 3.041181], [5.353706, 7.980663, 4.191081], [1.780024, 2.469758, 13.005622], [7.144325, 4.058759, 12.490841], [7.144987, 1.621273, 11.595572], [1.780738, 3.267438, 10.755099], [5.359437, 0.84802, 10.011165], [7.147316, 2.446414, 9.205477], [1.782326, 4.055941, 8.396041], [5.357931, 1.637567, 7.633783], [7.149584, 3.242985, 6.828822], [7.15103, 0.863483, 5.87639], [5.294706, 2.401569, 5.35023], [1.77486, 4.943221, 14.133425], [3.556317, 6.50975, 15.263798], [1.770081, 8.094042, 15.803501], [1.768455, 5.65728, 16.674146], [3.551187, 7.31266, 17.528691], [5.374884, 4.021937, -0.036395], [7.161927, 5.607757, 0.761047], [1.797311, 7.263356, 1.607965], [1.833635, 4.827583, 2.39952], [7.160025, 6.462596, 3.036847], [7.154999, 3.99012, 4.191772], [3.568239, 6.469901, 13.003766], [1.779081, 8.055997, 12.489293], [1.779422, 5.625201, 11.586295], [3.569529, 7.265987, 10.745487], [7.146675, 4.849502, 10.010023], [1.779152, 6.455878, 9.185649], [3.57166, 8.059418, 8.379932], [7.148516, 5.640511, 7.623185], [1.785401, 7.285811, 6.779502], [1.825306, 4.852877, 5.975769], [7.150676, 6.482761, 5.346139]]}}, {"cell": "Σ5(210) tilt boundary with one Hg", "site": "in place of one Cu, 0.4 Å from site 2, 15 neighbours at 2.56–3.27 Å and the next at 3.59", "energy_from_the_grain_eV": -0.544, "k_mesh": [5, 4, 2], "energy_eV": -590737.5420025586, "stress_GPa": [[0.5122, 0.0047, -0.0617], [0.0047, 0.7156, -0.2807], [-0.0617, -0.2807, -0.5095]], "total_site_moment_bohr_magnetons": 0.0, "start_made_by": "relaxation in the learned potential PET-OMat", "start_angstrom": {"symbols": ["Cu", "Cu", "Cu", "Cu", "Cu", "Cu", "Cu", "Cu", "Cu", "Cu", "Cu", "Cu", "Cu", "Cu", "Cu", "Cu", "Cu", "Cu", "Cu", "Cu", "Cu", "Cu", "Cu", "Cu", "Cu", "Cu", "Cu", "Cu", "Cu", "Cu", "Cu", "Cu", "Cu", "Cu", "Cu", "Cu", "Cu", "Cu", "Cu", "Cu", "Cu", "Cu", "Cu", "Cu", "Cu", "Cu", "Cu", "Cu", "Cu", "Cu", "Cu", "Cu", "Cu", "Cu", "Cu", "Cu", "Cu", "Cu", "Cu", "Cu", "Cu", "Cu", "Cu", "Cu", "Cu", "Cu", "Cu", "Cu", "Cu", "Cu", "Cu", "Cu", "Cu", "Cu", "Cu", "Cu", "Cu", "Cu", "Cu", "Cu", "Cu", "Cu", "Cu", "Cu", "Cu", "Cu", "Hg", "Cu"], "cell": [[7.1536, 0.0, 0.0], [0.0, 7.997968, 0.0], [1.758593, 0.866447, 18.300013]], "positions": [[3.563979, 0.937795, 14.142685], [5.346052, 2.426441, 15.272996], [3.559015, 4.015323, 15.789057], [3.557232, 1.570138, 16.690504], [5.343794, 3.215611, 17.529127], [7.163359, -0.073409, 0.005835], [1.796383, 1.500872, 0.764615], [3.583367, 3.139639, 1.590205], [3.569277, 0.706138, 2.486436], [1.795427, 2.298906, 3.038982], [1.790514, 7.957477, 4.207041], [5.356156, 2.546646, 13.014047], [3.565507, 4.132568, 12.473077], [3.569803, 1.702751, 11.595295], [5.357877, 3.350631, 10.746522], [1.781399, 0.936288, 10.02197], [3.568084, 2.547455, 9.194474], [5.35983, 4.152668, 8.363456], [1.783351, 1.735683, 7.639952], [3.576669, 3.339607, 6.778591], [3.597043, 0.943491, 5.92609], [1.785078, 2.380923, 5.316998], [5.350998, 4.938278, 14.144768], [7.134361, 6.430953, 15.289912], [5.347183, 8.014634, 15.799791], [5.344246, 5.57554, 16.700094], [7.133119, 7.220728, 17.557807], [1.797011, 3.928478, -0.006165], [3.58074, 5.513152, 0.788726], [5.372886, 7.155926, 1.648044], [5.371449, 4.716772, 2.43385], [3.583546, 6.282389, 3.091961], [3.684748, 3.811939, 4.081576], [7.144196, 6.539352, 13.02826], [5.355246, 8.129484, 12.481648], [5.357059, 5.697122, 11.601141], [7.150389, 7.344551, 10.764832], [3.567717, 4.936402, 9.998681], [5.358834, 6.534549, 9.219528], [7.164205, 8.148385, 8.398216], [3.585367, 5.733043, 7.614525], [5.361704, 7.397455, 6.886418], [5.362415, 4.881486, 5.857282], [3.73551, 6.633234, 5.348815], [7.138907, 0.939304, 14.142327], [1.770471, 2.426587, 15.273616], [7.135306, 4.014511, 15.7864], [7.134291, 1.569181, 16.689461], [1.768663, 3.215821, 17.529446], [3.584751, -0.073324, 0.006304], [5.373549, 1.49837, 0.761394], [7.161474, 3.139425, 1.590932], [7.172656, 0.706799, 2.487552], [5.370551, 2.286973, 3.02825], [5.367103, 8.041734, 4.158705], [1.779225, 2.544352, 13.015498], [7.145443, 4.132767, 12.474042], [7.143611, 1.703093, 11.594852], [1.780747, 3.351325, 10.752915], [5.358275, 0.933026, 10.011269], [7.149902, 2.547517, 9.194111], [1.783453, 4.150372, 8.371754], [5.360411, 1.746892, 7.645466], [7.146372, 3.340351, 6.778545], [7.127674, 0.942488, 5.925995], [5.363022, 2.468761, 5.329541], [1.77472, 4.939398, 14.145518], [3.558457, 6.431187, 15.286378], [1.76988, 8.013975, 15.798273], [1.770203, 5.575762, 16.699969], [3.556124, 7.221338, 17.551877], [5.374125, 3.926519, -0.0163], [7.165985, 5.513062, 0.789311], [1.795175, 7.144899, 1.644736], [1.794685, 4.698779, 2.476376], [7.160373, 6.282283, 3.093172], [7.050261, 3.809371, 4.082198], [3.567577, 6.538785, 13.02589], [1.77846, 8.12924, 12.487538], [1.779359, 5.702611, 11.595431], [3.564791, 7.344736, 10.764129], [7.148696, 4.936088, 9.998722], [1.78214, 6.537731, 9.182306], [3.555721, 8.14833, 8.397844], [7.134948, 5.732972, 7.615158], [1.784731, 7.396638, 6.76586], [1.787371, 4.984934, 5.501661], [6.990428, 6.631244, 5.349641]]}, "relaxed_by_dft_angstrom": {"symbols": ["Cu", "Cu", "Cu", "Cu", "Cu", "Cu", "Cu", "Cu", "Cu", "Cu", "Cu", "Cu", "Cu", "Cu", "Cu", "Cu", "Cu", "Cu", "Cu", "Cu", "Cu", "Cu", "Cu", "Cu", "Cu", "Cu", "Cu", "Cu", "Cu", "Cu", "Cu", "Cu", "Cu", "Cu", "Cu", "Cu", "Cu", "Cu", "Cu", "Cu", "Cu", "Cu", "Cu", "Cu", "Cu", "Cu", "Cu", "Cu", "Cu", "Cu", "Cu", "Cu", "Cu", "Cu", "Cu", "Cu", "Cu", "Cu", "Cu", "Cu", "Cu", "Cu", "Cu", "Cu", "Cu", "Cu", "Cu", "Cu", "Cu", "Cu", "Cu", "Cu", "Cu", "Cu", "Cu", "Cu", "Cu", "Cu", "Cu", "Cu", "Cu", "Cu", "Cu", "Cu", "Cu", "Cu", "Hg", "Cu"], "cell": [[7.1536, 0.0, 0.0], [0.0, 7.997968, 0.0], [1.758593, 0.866447, 18.300013]], "positions": [[3.563979, 0.937795, 14.142685], [5.346052, 2.426441, 15.272996], [3.559015, 4.015323, 15.789057], [3.557232, 1.570138, 16.690504], [5.343794, 3.215611, 17.529127], [7.163359, -0.073409, 0.005835], [1.796383, 1.500872, 0.764615], [3.583367, 3.139639, 1.590205], [3.569277, 0.706138, 2.486436], [1.795427, 2.298906, 3.038982], [1.790514, 7.957477, 4.207041], [5.356156, 2.546646, 13.014047], [3.565507, 4.132568, 12.473077], [3.569803, 1.702751, 11.595295], [5.357877, 3.350631, 10.746522], [1.781399, 0.936288, 10.02197], [3.568084, 2.547455, 9.194474], [5.35983, 4.152668, 8.363456], [1.783351, 1.735683, 7.639952], [3.576669, 3.339607, 6.778591], [3.597043, 0.943491, 5.92609], [1.785078, 2.380923, 5.316998], [5.350998, 4.938278, 14.144768], [7.134361, 6.430953, 15.289912], [5.347183, 8.014634, 15.799791], [5.344246, 5.57554, 16.700094], [7.133119, 7.220728, 17.557807], [1.797011, 3.928478, -0.006165], [3.58074, 5.513152, 0.788726], [5.372886, 7.155926, 1.648044], [5.371449, 4.716772, 2.43385], [3.583546, 6.282389, 3.091961], [3.684748, 3.811939, 4.081576], [7.144196, 6.539352, 13.02826], [5.355246, 8.129484, 12.481648], [5.357059, 5.697122, 11.601141], [7.150389, 7.344551, 10.764832], [3.567717, 4.936402, 9.998681], [5.358834, 6.534549, 9.219528], [7.164205, 8.148385, 8.398216], [3.585367, 5.733043, 7.614525], [5.361704, 7.397455, 6.886418], [5.362415, 4.881486, 5.857282], [3.73551, 6.633234, 5.348815], [7.138907, 0.939304, 14.142327], [1.770471, 2.426587, 15.273616], [7.135306, 4.014511, 15.7864], [7.134291, 1.569181, 16.689461], [1.768663, 3.215821, 17.529446], [3.584751, -0.073324, 0.006304], [5.373549, 1.49837, 0.761394], [7.161474, 3.139425, 1.590932], [7.172656, 0.706799, 2.487552], [5.370551, 2.286973, 3.02825], [5.367103, 8.041734, 4.158705], [1.779225, 2.544352, 13.015498], [7.145443, 4.132767, 12.474042], [7.143611, 1.703093, 11.594852], [1.780747, 3.351325, 10.752915], [5.358275, 0.933026, 10.011269], [7.149902, 2.547517, 9.194111], [1.783453, 4.150372, 8.371754], [5.360411, 1.746892, 7.645466], [7.146372, 3.340351, 6.778545], [7.127674, 0.942488, 5.925995], [5.363022, 2.468761, 5.329541], [1.77472, 4.939398, 14.145518], [3.558457, 6.431187, 15.286378], [1.76988, 8.013975, 15.798273], [1.770203, 5.575762, 16.699969], [3.556124, 7.221338, 17.551877], [5.374125, 3.926519, -0.0163], [7.165985, 5.513062, 0.789311], [1.795175, 7.144899, 1.644736], [1.794685, 4.698779, 2.476376], [7.160373, 6.282283, 3.093172], [7.050261, 3.809371, 4.082198], [3.567577, 6.538785, 13.02589], [1.77846, 8.12924, 12.487538], [1.779359, 5.702611, 11.595431], [3.564791, 7.344736, 10.764129], [7.148696, 4.936088, 9.998722], [1.78214, 6.537731, 9.182306], [3.555721, 8.14833, 8.397844], [7.134948, 5.732972, 7.615158], [1.784731, 7.396638, 6.76586], [1.787371, 4.984934, 5.501661], [6.990428, 6.631244, 5.349641]]}}, {"cell": "Σ5(210) tilt boundary with one Hg", "site": "in place of one Cu, 0.2 Å from site 1, with like sites only 2.27 Å apart, 10 neighbours at 2.39–2.79 Å and the next at 3.46", "energy_from_the_grain_eV": -0.364, "k_mesh": [5, 4, 2], "energy_eV": -590737.3242416888, "stress_GPa": [[0.4021, 0.0011, -0.0533], [0.0011, 0.6622, -0.132], [-0.0533, -0.132, -1.329]], "total_site_moment_bohr_magnetons": 0.0, "start_made_by": "relaxation in the learned potential PET-OMat", "start_angstrom": {"symbols": ["Cu", "Cu", "Cu", "Cu", "Cu", "Cu", "Cu", "Cu", "Cu", "Cu", "Cu", "Cu", "Cu", "Cu", "Cu", "Cu", "Cu", "Cu", "Cu", "Cu", "Cu", "Cu", "Cu", "Hg", "Cu", "Cu", "Cu", "Cu", "Cu", "Cu", "Cu", "Cu", "Cu", "Cu", "Cu", "Cu", "Cu", "Cu", "Cu", "Cu", "Cu", "Cu", "Cu", "Cu", "Cu", "Cu", "Cu", "Cu", "Cu", "Cu", "Cu", "Cu", "Cu", "Cu", "Cu", "Cu", "Cu", "Cu", "Cu", "Cu", "Cu", "Cu", "Cu", "Cu", "Cu", "Cu", "Cu", "Cu", "Cu", "Cu", "Cu", "Cu", "Cu", "Cu", "Cu", "Cu", "Cu", "Cu", "Cu", "Cu", "Cu", "Cu", "Cu", "Cu", "Cu", "Cu", "Cu", "Cu"], "cell": [[7.1536, 0.0, 0.0], [0.0, 7.997968, 0.0], [1.758593, 0.866447, 18.300013]], "positions": [[3.564278, 0.921356, 14.127908], [5.309819, 2.596744, 15.269615], [3.558322, 4.179319, 15.868848], [3.556229, 1.782959, 16.772378], [5.352308, 3.366684, 17.575222], [7.163633, 0.094271, 0.076415], [1.795479, 1.668194, 0.830479], [3.587763, 3.30875, 1.659953], [3.580312, 0.874562, 2.569184], [1.794656, 2.465318, 3.078377], [1.792178, 7.971611, 4.207859], [5.310572, 2.411764, 12.98848], [3.567166, 4.00341, 12.401514], [3.568783, 1.539174, 11.550792], [5.355835, 3.192231, 10.7082], [1.78461, 0.790552, 9.962782], [3.571026, 2.389989, 9.14834], [5.368168, 4.001801, 8.334198], [1.784791, 1.592164, 7.590787], [3.57376, 3.236494, 6.754475], [3.574479, 0.808203, 5.859167], [1.788538, 2.396924, 5.33404], [5.281394, 4.866906, 14.076856], [7.13197, 6.665279, 15.137764], [5.249786, 8.24188, 15.922501], [5.309306, 5.70975, 16.761413], [7.13256, 7.39046, 17.625522], [1.796243, 4.07344, 0.07166], [3.582112, 5.660458, 0.819716], [5.373459, 7.316176, 1.677956], [5.371268, 4.870365, 2.556763], [3.581414, 6.455935, 3.072453], [3.580424, 3.974926, 4.206402], [7.146145, 6.289433, 12.770148], [5.389489, 7.994421, 12.465128], [5.305431, 5.551672, 11.502356], [7.147164, 7.23011, 10.64099], [3.570541, 4.775916, 9.922773], [5.3545, 6.399866, 9.127992], [7.148722, 8.013497, 8.304324], [3.57229, 5.587673, 7.57743], [5.359316, 7.23893, 6.741288], [5.364054, 4.805233, 5.863043], [3.574312, 6.39305, 5.326754], [7.14148, 1.17412, 14.147824], [1.805422, 2.599385, 15.269541], [7.13391, 4.116547, 15.848166], [7.133671, 1.734532, 16.719361], [1.759145, 3.367147, 17.57492], [3.583062, 0.094328, 0.078405], [5.373597, 1.660842, 0.813421], [7.156349, 3.30844, 1.659926], [7.16151, 0.873868, 2.571749], [5.371517, 2.457596, 3.07253], [5.365335, 7.970178, 4.207806], [1.824864, 2.411703, 12.988765], [7.144717, 3.924592, 12.452115], [7.145842, 1.560817, 11.562369], [1.783819, 3.192573, 10.707925], [5.356505, 0.790709, 9.962287], [7.147943, 2.394748, 9.153738], [1.775754, 4.00191, 8.333198], [5.359856, 1.592909, 7.589663], [7.149403, 3.234231, 6.748896], [7.151352, 0.810922, 5.848087], [5.3591, 2.396516, 5.330417], [1.845929, 4.87, 14.075859], [3.556764, 6.568704, 15.268877], [1.864262, 8.242621, 15.917623], [1.803088, 5.709964, 16.760605], [3.554992, 7.370194, 17.588381], [5.373727, 4.082894, 0.050194], [7.1635, 5.661017, 0.821729], [1.793775, 7.311623, 1.668015], [1.793963, 4.870101, 2.558278], [7.161507, 6.454789, 3.078761], [7.153913, 3.973141, 4.206231], [3.568532, 6.436446, 12.986407], [1.747207, 7.99454, 12.466198], [1.8329, 5.552823, 11.50101], [3.570548, 7.206767, 10.702932], [7.147043, 4.791444, 9.982652], [1.788229, 6.400128, 9.127484], [3.572129, 8.004908, 8.327563], [7.149157, 5.588395, 7.594647], [1.787113, 7.238678, 6.740601], [1.785, 4.805307, 5.860966], [7.150166, 6.392721, 5.335375]]}, "relaxed_by_dft_angstrom": {"symbols": ["Cu", "Cu", "Cu", "Cu", "Cu", "Cu", "Cu", "Cu", "Cu", "Cu", "Cu", "Cu", "Cu", "Cu", "Cu", "Cu", "Cu", "Cu", "Cu", "Cu", "Cu", "Cu", "Cu", "Hg", "Cu", "Cu", "Cu", "Cu", "Cu", "Cu", "Cu", "Cu", "Cu", "Cu", "Cu", "Cu", "Cu", "Cu", "Cu", "Cu", "Cu", "Cu", "Cu", "Cu", "Cu", "Cu", "Cu", "Cu", "Cu", "Cu", "Cu", "Cu", "Cu", "Cu", "Cu", "Cu", "Cu", "Cu", "Cu", "Cu", "Cu", "Cu", "Cu", "Cu", "Cu", "Cu", "Cu", "Cu", "Cu", "Cu", "Cu", "Cu", "Cu", "Cu", "Cu", "Cu", "Cu", "Cu", "Cu", "Cu", "Cu", "Cu", "Cu", "Cu", "Cu", "Cu", "Cu", "Cu"], "cell": [[7.1536, 0.0, 0.0], [0.0, 7.997968, 0.0], [1.758593, 0.866447, 18.300013]], "positions": [[3.564204, 0.917642, 14.131258], [5.314933, 2.583888, 15.269204], [3.558639, 4.168046, 15.876257], [3.556358, 1.774187, 16.767317], [5.350036, 3.361523, 17.574828], [7.163298, 0.093544, 0.076006], [1.795439, 1.669286, 0.829371], [3.58786, 3.312158, 1.660438], [3.579532, 0.882439, 2.554542], [1.794062, 2.473479, 3.079731], [1.791954, 7.981943, 4.208269], [5.317208, 2.413669, 12.991677], [3.567531, 4.001114, 12.397145], [3.569133, 1.544076, 11.554139], [5.355526, 3.190363, 10.708684], [1.784181, 0.789955, 9.962452], [3.571277, 2.389732, 9.148596], [5.36909, 4.001225, 8.332956], [1.784223, 1.594846, 7.590808], [3.573453, 3.238106, 6.752585], [3.574779, 0.812543, 5.869366], [1.789288, 2.400726, 5.331911], [5.279745, 4.858133, 14.0796], [7.1326, 6.64353, 15.142274], [5.254953, 8.228357, 15.929269], [5.305705, 5.705458, 16.764757], [7.1329, 7.385998, 17.625077], [1.796122, 4.072378, 0.073529], [3.581781, 5.664242, 0.821474], [5.372808, 7.32036, 1.678626], [5.370645, 4.87731, 2.53958], [3.581773, 6.463825, 3.075948], [3.581443, 3.986921, 4.206871], [7.147008, 6.302294, 12.772865], [5.379993, 7.99582, 12.448009], [5.307448, 5.551223, 11.50455], [7.147025, 7.227467, 10.638925], [3.570652, 4.774212, 9.924247], [5.353477, 6.399984, 9.127651], [7.148923, 8.012293, 8.302025], [3.571985, 5.590282, 7.578941], [5.359341, 7.241058, 6.738032], [5.363832, 4.810286, 5.876626], [3.574205, 6.39739, 5.326313], [7.141137, 1.149302, 14.145849], [1.800728, 2.58673, 15.26947], [7.13412, 4.106463, 15.870369], [7.133786, 1.726976, 16.719494], [1.761898, 3.361754, 17.575107], [3.583035, 0.093283, 0.077297], [5.372935, 1.665175, 0.812612], [7.155528, 3.311578, 1.660444], [7.161319, 0.88203, 2.557295], [5.371005, 2.464288, 3.075557], [5.3646, 7.983272, 4.207747], [1.818538, 2.413305, 12.992207], [7.144834, 3.933734, 12.433102], [7.14575, 1.558679, 11.565552], [1.784485, 3.190122, 10.708607], [5.356869, 0.79012, 9.962379], [7.147964, 2.39438, 9.154566], [1.775153, 4.001207, 8.332228], [5.360647, 1.595368, 7.590087], [7.150198, 3.235513, 6.745612], [7.150952, 0.815259, 5.857864], [5.35861, 2.401811, 5.329973], [1.847477, 4.861275, 14.07876], [3.557398, 6.559215, 15.268749], [1.859969, 8.22931, 15.924457], [1.80711, 5.704962, 16.762907], [3.554744, 7.365691, 17.589377], [5.373575, 4.083224, 0.050169], [7.163031, 5.664293, 0.82264], [1.7936, 7.314498, 1.66997], [1.793381, 4.878294, 2.546816], [7.159885, 6.463176, 3.080808], [7.151885, 3.985504, 4.206855], [3.568412, 6.432894, 12.98858], [1.757353, 7.99628, 12.446709], [1.831525, 5.551395, 11.503266], [3.570586, 7.204895, 10.703824], [7.14731, 4.7913, 9.98079], [1.789422, 6.400365, 9.127441], [3.572119, 8.005573, 8.325611], [7.149818, 5.591301, 7.59464], [1.787442, 7.240717, 6.737596], [1.785166, 4.809389, 5.871936], [7.150534, 6.396452, 5.333697]]}}, {"cell": "clean Σ9(221) tilt boundary", "dft_version": "0.2.0", "k_mesh": [4, 4, 2], "energy_eV": -636592.3994712739, "stress_GPa": [[0.9708, -0.0, -0.0], [-0.0, -0.3315, -0.0619], [-0.0, -0.0619, -0.0917]], "total_site_moment_bohr_magnetons": 0.0, "start_made_by": "relaxation in the learned potential PET-OMat", "start_angstrom": {"symbols": ["Cu", "Cu", "Cu", "Cu", "Cu", "Cu", "Cu", "Cu", "Cu", "Cu", "Cu", "Cu", "Cu", "Cu", "Cu", "Cu", "Cu", "Cu", "Cu", "Cu", "Cu", "Cu", "Cu", "Cu", "Cu", "Cu", "Cu", "Cu", "Cu", "Cu", "Cu", "Cu", "Cu", "Cu", "Cu", "Cu", "Cu", "Cu", "Cu", "Cu", "Cu", "Cu", "Cu", "Cu", "Cu", "Cu", "Cu", "Cu", "Cu", "Cu", "Cu", "Cu", "Cu", "Cu", "Cu", "Cu", "Cu", "Cu", "Cu", "Cu", "Cu", "Cu", "Cu", "Cu", "Cu", "Cu", "Cu", "Cu", "Cu", "Cu", "Cu", "Cu", "Cu", "Cu", "Cu", "Cu", "Cu", "Cu", "Cu", "Cu", "Cu", "Cu", "Cu", "Cu", "Cu", "Cu", "Cu", "Cu", "Cu", "Cu", "Cu", "Cu", "Cu", "Cu", "Cu", "Cu"], "cell": [[7.587539, -0.0, -0.0], [-0.0, 7.587539, -0.0], [-0.0, 2.402721, 19.598203]], "positions": [[5.68812, 9.375625, 15.15162], [6.95271, 3.921961, 15.783178], [5.68812, 6.052104, 16.300645], [6.95271, 8.132839, 16.919518], [5.68812, 2.650113, 17.546011], [6.95271, 4.77967, 18.116128], [5.68812, 6.873918, 18.711357], [6.95271, 8.972831, 19.317715], [0.629761, 1.107482, 0.306869], [1.894351, 3.206395, 0.913228], [0.629761, 5.300643, 1.508456], [1.894351, 7.430201, 2.078573], [0.629761, 1.947474, 2.705067], [1.894351, 4.02821, 3.323939], [0.629761, 6.158352, 3.841406], [1.894351, 0.704688, 4.472964], [6.95271, 7.332763, 14.467547], [6.95271, 3.095107, 13.490438], [5.68812, 5.159107, 13.942937], [0.629761, 6.926762, 12.363475], [6.95271, 8.973816, 11.868933], [0.629761, 3.618457, 11.425226], [6.95271, 5.651525, 10.679329], [0.629761, 7.741264, 10.023437], [6.95271, 2.33905, 9.601147], [0.629761, 4.428788, 8.945255], [6.95271, 6.461857, 8.199358], [0.629761, 1.106497, 7.755652], [6.95271, 3.153552, 7.26111], [1.894351, 4.921206, 5.681647], [0.629761, 6.985206, 6.134146], [0.629761, 2.74755, 5.157038], [0.629761, 9.375625, 15.15162], [1.894351, 3.921961, 15.783178], [0.629761, 6.052104, 16.300645], [1.894351, 8.132839, 16.919518], [0.629761, 2.650113, 17.546011], [1.894351, 4.77967, 18.116128], [0.629761, 6.873918, 18.711357], [1.894351, 8.972831, 19.317715], [3.15894, 1.107482, 0.306869], [4.42353, 3.206395, 0.913228], [3.15894, 5.300643, 1.508456], [4.42353, 7.430201, 2.078573], [3.15894, 1.947474, 2.705067], [4.42353, 4.02821, 3.323939], [3.15894, 6.158352, 3.841406], [4.42353, 0.704688, 4.472964], [1.894351, 7.332763, 14.467547], [1.894351, 3.095107, 13.490438], [0.629761, 5.159107, 13.942937], [3.15894, 6.926762, 12.363475], [1.894351, 8.973816, 11.868933], [3.15894, 3.618457, 11.425226], [1.894351, 5.651525, 10.679329], [3.15894, 7.741264, 10.023437], [1.894351, 2.33905, 9.601147], [3.15894, 4.428788, 8.945255], [1.894351, 6.461857, 8.199358], [3.15894, 1.106497, 7.755652], [1.894351, 3.153552, 7.26111], [4.42353, 4.921206, 5.681647], [3.15894, 6.985206, 6.134146], [3.15894, 2.74755, 5.157038], [3.15894, 9.375625, 15.15162], [4.42353, 3.921961, 15.783178], [3.15894, 6.052104, 16.300645], [4.42353, 8.132839, 16.919518], [3.15894, 2.650113, 17.546011], [4.42353, 4.77967, 18.116128], [3.15894, 6.873918, 18.711357], [4.42353, 8.972831, 19.317715], [5.68812, 1.107482, 0.306869], [6.95271, 3.206395, 0.913228], [5.68812, 5.300643, 1.508456], [6.95271, 7.430201, 2.078573], [5.68812, 1.947474, 2.705067], [6.95271, 4.02821, 3.323939], [5.68812, 6.158352, 3.841406], [6.95271, 0.704688, 4.472964], [4.42353, 7.332763, 14.467547], [4.42353, 3.095107, 13.490438], [3.15894, 5.159107, 13.942937], [5.68812, 6.926762, 12.363475], [4.42353, 8.973816, 11.868933], [5.68812, 3.618457, 11.425226], [4.42353, 5.651525, 10.679329], [5.68812, 7.741264, 10.023437], [4.42353, 2.33905, 9.601147], [5.68812, 4.428788, 8.945255], [4.42353, 6.461857, 8.199358], [5.68812, 1.106497, 7.755652], [4.42353, 3.153552, 7.26111], [6.95271, 4.921206, 5.681647], [5.68812, 6.985206, 6.134146], [5.68812, 2.74755, 5.157038]]}, "relaxed_by_dft_angstrom": {"symbols": ["Cu", "Cu", "Cu", "Cu", "Cu", "Cu", "Cu", "Cu", "Cu", "Cu", "Cu", "Cu", "Cu", "Cu", "Cu", "Cu", "Cu", "Cu", "Cu", "Cu", "Cu", "Cu", "Cu", "Cu", "Cu", "Cu", "Cu", "Cu", "Cu", "Cu", "Cu", "Cu", "Cu", "Cu", "Cu", "Cu", "Cu", "Cu", "Cu", "Cu", "Cu", "Cu", "Cu", "Cu", "Cu", "Cu", "Cu", "Cu", "Cu", "Cu", "Cu", "Cu", "Cu", "Cu", "Cu", "Cu", "Cu", "Cu", "Cu", "Cu", "Cu", "Cu", "Cu", "Cu", "Cu", "Cu", "Cu", "Cu", "Cu", "Cu", "Cu", "Cu", "Cu", "Cu", "Cu", "Cu", "Cu", "Cu", "Cu", "Cu", "Cu", "Cu", "Cu", "Cu", "Cu", "Cu", "Cu", "Cu", "Cu", "Cu", "Cu", "Cu", "Cu", "Cu", "Cu", "Cu"], "cell": [[7.587539, 0.0, 0.0], [0.0, 7.587539, 0.0], [0.0, 2.402721, 19.598203]], "positions": [[5.68812, 9.375625, 15.15162], [6.95271, 3.921961, 15.783178], [5.68812, 6.052104, 16.300645], [6.95271, 8.132839, 16.919518], [5.68812, 2.650113, 17.546011], [6.95271, 4.77967, 18.116128], [5.68812, 6.873918, 18.711357], [6.95271, 8.972831, 19.317715], [0.629761, 1.107482, 0.306869], [1.894351, 3.206395, 0.913228], [0.629761, 5.300643, 1.508456], [1.894351, 7.430201, 2.078573], [0.629761, 1.947474, 2.705067], [1.894351, 4.02821, 3.323939], [0.629761, 6.158352, 3.841406], [1.894351, 0.704688, 4.472964], [6.95271, 7.332763, 14.467547], [6.95271, 3.095107, 13.490438], [5.68812, 5.159107, 13.942937], [0.629761, 6.926762, 12.363475], [6.95271, 8.973816, 11.868933], [0.629761, 3.618457, 11.425226], [6.95271, 5.651525, 10.679329], [0.629761, 7.741264, 10.023437], [6.95271, 2.33905, 9.601147], [0.629761, 4.428788, 8.945255], [6.95271, 6.461857, 8.199358], [0.629761, 1.106497, 7.755652], [6.95271, 3.153552, 7.26111], [1.894351, 4.921206, 5.681647], [0.629761, 6.985206, 6.134146], [0.629761, 2.74755, 5.157038], [0.629761, 9.375625, 15.15162], [1.894351, 3.921961, 15.783178], [0.629761, 6.052104, 16.300645], [1.894351, 8.132839, 16.919518], [0.629761, 2.650113, 17.546011], [1.894351, 4.77967, 18.116128], [0.629761, 6.873918, 18.711357], [1.894351, 8.972831, 19.317715], [3.15894, 1.107482, 0.306869], [4.42353, 3.206395, 0.913228], [3.15894, 5.300643, 1.508456], [4.42353, 7.430201, 2.078573], [3.15894, 1.947474, 2.705067], [4.42353, 4.02821, 3.323939], [3.15894, 6.158352, 3.841406], [4.42353, 0.704688, 4.472964], [1.894351, 7.332763, 14.467547], [1.894351, 3.095107, 13.490438], [0.629761, 5.159107, 13.942937], [3.15894, 6.926762, 12.363475], [1.894351, 8.973816, 11.868933], [3.15894, 3.618457, 11.425226], [1.894351, 5.651525, 10.679329], [3.15894, 7.741264, 10.023437], [1.894351, 2.33905, 9.601147], [3.15894, 4.428788, 8.945255], [1.894351, 6.461857, 8.199358], [3.15894, 1.106497, 7.755652], [1.894351, 3.153552, 7.26111], [4.42353, 4.921206, 5.681647], [3.15894, 6.985206, 6.134146], [3.15894, 2.74755, 5.157038], [3.15894, 9.375625, 15.15162], [4.42353, 3.921961, 15.783178], [3.15894, 6.052104, 16.300645], [4.42353, 8.132839, 16.919518], [3.15894, 2.650113, 17.546011], [4.42353, 4.77967, 18.116128], [3.15894, 6.873918, 18.711357], [4.42353, 8.972831, 19.317715], [5.68812, 1.107482, 0.306869], [6.95271, 3.206395, 0.913228], [5.68812, 5.300643, 1.508456], [6.95271, 7.430201, 2.078573], [5.68812, 1.947474, 2.705067], [6.95271, 4.02821, 3.323939], [5.68812, 6.158352, 3.841406], [6.95271, 0.704688, 4.472964], [4.42353, 7.332763, 14.467547], [4.42353, 3.095107, 13.490438], [3.15894, 5.159107, 13.942937], [5.68812, 6.926762, 12.363475], [4.42353, 8.973816, 11.868933], [5.68812, 3.618457, 11.425226], [4.42353, 5.651525, 10.679329], [5.68812, 7.741264, 10.023437], [4.42353, 2.33905, 9.601147], [5.68812, 4.428788, 8.945255], [4.42353, 6.461857, 8.199358], [5.68812, 1.106497, 7.755652], [4.42353, 3.153552, 7.26111], [6.95271, 4.921206, 5.681647], [5.68812, 6.985206, 6.134146], [5.68812, 2.74755, 5.157038]]}}, {"cell": "Σ9(221) tilt boundary with one Hg", "site": "in place of one Cu, 0.2 Å from site 6, with like sites only 2.53 Å apart, 13 neighbours at 2.57–3.21 Å and the next at 3.71", "energy_from_the_grain_eV": -0.378, "k_mesh": [4, 4, 2], "energy_eV": -643788.525009553, "stress_GPa": [[-0.2881, -0.0, -0.0], [-0.0, -1.1672, 0.2743], [-0.0, 0.2743, -1.5995]], "total_site_moment_bohr_magnetons": 0.0, "start_made_by": "relaxation in the learned potential PET-OMat", "start_angstrom": {"symbols": ["Cu", "Cu", "Cu", "Cu", "Cu", "Cu", "Cu", "Cu", "Cu", "Cu", "Cu", "Cu", "Cu", "Cu", "Cu", "Cu", "Cu", "Cu", "Cu", "Cu", "Cu", "Cu", "Cu", "Cu", "Cu", "Cu", "Cu", "Cu", "Cu", "Cu", "Cu", "Cu", "Cu", "Cu", "Cu", "Cu", "Cu", "Cu", "Cu", "Cu", "Cu", "Cu", "Cu", "Cu", "Cu", "Cu", "Cu", "Cu", "Cu", "Cu", "Cu", "Cu", "Cu", "Cu", "Cu", "Cu", "Cu", "Cu", "Cu", "Cu", "Cu", "Cu", "Cu", "Cu", "Cu", "Cu", "Cu", "Cu", "Cu", "Cu", "Cu", "Cu", "Cu", "Cu", "Cu", "Cu", "Cu", "Cu", "Cu", "Cu", "Cu", "Cu", "Cu", "Cu", "Cu", "Hg", "Cu", "Cu", "Cu", "Cu", "Cu", "Cu", "Cu", "Cu", "Cu", "Cu"], "cell": [[7.587539, 0.0, 0.0], [0.0, 7.587539, 0.0], [0.0, 2.402721, 19.598203]], "positions": [[5.689064, 9.339444, 15.220046], [6.957044, 3.902888, 15.832559], [5.689064, 6.047224, 16.324776], [6.953887, 8.106461, 16.960181], [5.689064, 2.635206, 17.582859], [6.953798, 4.774152, 18.139308], [5.689064, 6.86262, 18.738759], [6.954198, 8.963518, 19.342025], [0.631572, 1.105337, 0.320847], [1.895295, 3.203376, 0.924092], [0.630512, 5.297018, 1.521849], [1.895295, 7.431932, 2.086173], [0.630846, 1.954138, 2.705734], [1.895295, 4.034202, 3.328471], [0.630737, 6.163916, 3.840766], [1.895295, 0.718901, 4.461893], [6.953322, 7.324549, 14.456587], [7.010258, 2.999878, 13.593239], [5.689064, 5.128598, 14.02341], [0.643653, 6.884204, 12.355507], [6.974659, 8.922352, 11.885891], [0.691184, 3.664111, 11.458533], [6.996394, 5.772216, 10.551115], [0.647505, 7.804657, 10.004283], [6.974964, 2.361927, 9.568414], [0.632281, 4.457001, 8.891241], [6.958663, 6.521797, 8.15978], [0.637305, 1.132283, 7.728573], [6.958409, 3.160838, 7.232279], [1.895295, 4.939203, 5.680539], [0.635029, 7.007667, 6.113647], [0.631878, 2.759437, 5.145444], [0.64375, 9.328315, 15.228396], [1.895295, 3.90392, 15.810893], [0.628219, 6.040376, 16.307953], [1.895295, 8.097374, 16.966411], [0.633453, 2.635014, 17.581059], [1.895295, 4.77408, 18.128539], [0.629349, 6.859076, 18.736122], [1.895295, 8.961195, 19.342671], [3.159017, 1.105337, 0.320847], [4.424882, 3.203727, 0.928144], [3.160077, 5.297018, 1.521849], [4.424067, 7.432559, 2.087031], [3.159744, 1.954138, 2.705734], [4.424624, 4.034453, 3.330833], [3.159852, 6.163916, 3.840766], [4.423228, 0.719069, 4.465022], [1.895295, 7.309513, 14.469351], [1.895295, 3.040011, 13.541068], [0.631022, 5.129692, 13.961351], [3.146936, 6.884204, 12.355507], [1.895295, 8.970958, 11.868993], [3.099405, 3.664111, 11.458533], [1.895295, 5.68937, 10.613196], [3.143084, 7.804657, 10.004283], [1.895295, 2.39004, 9.597226], [3.158309, 4.457001, 8.891241], [1.895295, 6.500761, 8.177367], [3.153284, 1.132283, 7.728573], [1.895295, 3.163548, 7.238884], [4.425035, 4.942981, 5.682463], [3.15556, 7.007667, 6.113647], [3.158711, 2.759437, 5.145444], [3.14684, 9.328315, 15.228396], [4.421084, 3.902888, 15.832559], [3.162371, 6.040376, 16.307953], [4.424241, 8.106461, 16.960181], [3.157136, 2.635014, 17.581059], [4.42433, 4.774152, 18.139308], [3.16124, 6.859076, 18.736122], [4.423931, 8.963518, 19.342025], [5.689064, 1.104648, 0.323599], [6.953247, 3.203727, 0.928144], [5.689064, 5.29824, 1.522553], [6.954061, 7.432559, 2.087031], [5.689064, 1.953415, 2.708423], [6.953504, 4.034453, 3.330833], [5.689064, 6.165084, 3.840611], [6.9549, 0.719069, 4.465022], [4.424806, 7.324549, 14.456587], [4.36787, 2.999878, 13.593239], [3.159567, 5.129692, 13.961351], [5.689064, 6.860232, 12.351028], [4.403469, 8.922352, 11.885891], [5.689064, 3.764169, 11.519585], [4.381734, 5.772216, 10.551115], [5.689064, 7.811356, 10.005403], [4.403164, 2.361927, 9.568414], [5.689064, 4.491384, 8.834078], [4.419466, 6.521797, 8.15978], [5.689064, 1.137601, 7.726646], [4.419719, 3.160838, 7.232279], [6.953093, 4.942981, 5.682463], [5.689064, 7.010888, 6.112249], [5.689064, 2.759386, 5.146662]]}, "relaxed_by_dft_angstrom": {"symbols": ["Cu", "Cu", "Cu", "Cu", "Cu", "Cu", "Cu", "Cu", "Cu", "Cu", "Cu", "Cu", "Cu", "Cu", "Cu", "Cu", "Cu", "Cu", "Cu", "Cu", "Cu", "Cu", "Cu", "Cu", "Cu", "Cu", "Cu", "Cu", "Cu", "Cu", "Cu", "Cu", "Cu", "Cu", "Cu", "Cu", "Cu", "Cu", "Cu", "Cu", "Cu", "Cu", "Cu", "Cu", "Cu", "Cu", "Cu", "Cu", "Cu", "Cu", "Cu", "Cu", "Cu", "Cu", "Cu", "Cu", "Cu", "Cu", "Cu", "Cu", "Cu", "Cu", "Cu", "Cu", "Cu", "Cu", "Cu", "Cu", "Cu", "Cu", "Cu", "Cu", "Cu", "Cu", "Cu", "Cu", "Cu", "Cu", "Cu", "Cu", "Cu", "Cu", "Cu", "Cu", "Cu", "Hg", "Cu", "Cu", "Cu", "Cu", "Cu", "Cu", "Cu", "Cu", "Cu", "Cu"], "cell": [[7.587539, 0.0, 0.0], [0.0, 7.587539, 0.0], [0.0, 2.402721, 19.598203]], "positions": [[5.689064, 9.339444, 15.220046], [6.957044, 3.902888, 15.832559], [5.689064, 6.047224, 16.324776], [6.953887, 8.106461, 16.960181], [5.689064, 2.635206, 17.582859], [6.953798, 4.774152, 18.139308], [5.689064, 6.86262, 18.738759], [6.954198, 8.963518, 19.342025], [0.631572, 1.105337, 0.320847], [1.895295, 3.203376, 0.924092], [0.630512, 5.297018, 1.521849], [1.895295, 7.431932, 2.086173], [0.630846, 1.954138, 2.705734], [1.895295, 4.034202, 3.328471], [0.630737, 6.163916, 3.840766], [1.895295, 0.718901, 4.461893], [6.953322, 7.324549, 14.456587], [7.010258, 2.999878, 13.593239], [5.689064, 5.128598, 14.02341], [0.643653, 6.884204, 12.355507], [6.974659, 8.922352, 11.885891], [0.691184, 3.664111, 11.458533], [6.996394, 5.772216, 10.551115], [0.647505, 7.804657, 10.004283], [6.974964, 2.361927, 9.568414], [0.632281, 4.457001, 8.891241], [6.958663, 6.521797, 8.15978], [0.637305, 1.132283, 7.728573], [6.958409, 3.160838, 7.232279], [1.895295, 4.939203, 5.680539], [0.635029, 7.007667, 6.113647], [0.631878, 2.759437, 5.145444], [0.64375, 9.328315, 15.228396], [1.895295, 3.90392, 15.810893], [0.628219, 6.040376, 16.307953], [1.895295, 8.097374, 16.966411], [0.633453, 2.635014, 17.581059], [1.895295, 4.77408, 18.128539], [0.629349, 6.859076, 18.736122], [1.895295, 8.961195, 19.342671], [3.159017, 1.105337, 0.320847], [4.424882, 3.203727, 0.928144], [3.160077, 5.297018, 1.521849], [4.424067, 7.432559, 2.087031], [3.159744, 1.954138, 2.705734], [4.424624, 4.034453, 3.330833], [3.159852, 6.163916, 3.840766], [4.423228, 0.719069, 4.465022], [1.895295, 7.309513, 14.469351], [1.895295, 3.040011, 13.541068], [0.631022, 5.129692, 13.961351], [3.146936, 6.884204, 12.355507], [1.895295, 8.970958, 11.868993], [3.099405, 3.664111, 11.458533], [1.895295, 5.68937, 10.613196], [3.143084, 7.804657, 10.004283], [1.895295, 2.39004, 9.597226], [3.158309, 4.457001, 8.891241], [1.895295, 6.500761, 8.177367], [3.153284, 1.132283, 7.728573], [1.895295, 3.163548, 7.238884], [4.425035, 4.942981, 5.682463], [3.15556, 7.007667, 6.113647], [3.158711, 2.759437, 5.145444], [3.14684, 9.328315, 15.228396], [4.421084, 3.902888, 15.832559], [3.162371, 6.040376, 16.307953], [4.424241, 8.106461, 16.960181], [3.157136, 2.635014, 17.581059], [4.42433, 4.774152, 18.139308], [3.16124, 6.859076, 18.736122], [4.423931, 8.963518, 19.342025], [5.689064, 1.104648, 0.323599], [6.953247, 3.203727, 0.928144], [5.689064, 5.29824, 1.522553], [6.954061, 7.432559, 2.087031], [5.689064, 1.953415, 2.708423], [6.953504, 4.034453, 3.330833], [5.689064, 6.165084, 3.840611], [6.9549, 0.719069, 4.465022], [4.424806, 7.324549, 14.456587], [4.36787, 2.999878, 13.593239], [3.159567, 5.129692, 13.961351], [5.689064, 6.860232, 12.351028], [4.403469, 8.922352, 11.885891], [5.689064, 3.764169, 11.519585], [4.381734, 5.772216, 10.551115], [5.689064, 7.811356, 10.005403], [4.403164, 2.361927, 9.568414], [5.689064, 4.491384, 8.834078], [4.419466, 6.521797, 8.15978], [5.689064, 1.137601, 7.726646], [4.419719, 3.160838, 7.232279], [6.953093, 4.942981, 5.682463], [5.689064, 7.010888, 6.112249], [5.689064, 2.759386, 5.146662]]}}, {"cell": "Σ9(221) tilt boundary with one Hg", "site": "in place of one Cu, 0.3 Å from site 3, with like sites only 2.53 Å apart, 11 neighbours at 2.46–2.83 Å and the next at 3.33", "energy_from_the_grain_eV": -0.348, "k_mesh": [4, 4, 2], "energy_eV": -643788.5093794308, "stress_GPa": [[-0.0662, -0.0, -0.0], [-0.0, -1.432, -0.1059], [-0.0, -0.1059, -1.3233]], "total_site_moment_bohr_magnetons": 0.0, "start_made_by": "relaxation in the learned potential PET-OMat", "start_angstrom": {"symbols": ["Cu", "Cu", "Cu", "Cu", "Cu", "Cu", "Cu", "Cu", "Cu", "Cu", "Cu", "Cu", "Cu", "Cu", "Cu", "Cu", "Cu", "Cu", "Cu", "Cu", "Cu", "Cu", "Cu", "Cu", "Cu", "Cu", "Cu", "Cu", "Cu", "Cu", "Cu", "Cu", "Cu", "Cu", "Cu", "Cu", "Cu", "Cu", "Cu", "Cu", "Cu", "Cu", "Cu", "Cu", "Cu", "Cu", "Cu", "Cu", "Cu", "Cu", "Cu", "Cu", "Cu", "Cu", "Cu", "Cu", "Cu", "Cu", "Cu", "Cu", "Cu", "Cu", "Cu", "Cu", "Cu", "Cu", "Cu", "Cu", "Cu", "Cu", "Cu", "Cu", "Cu", "Cu", "Cu", "Cu", "Cu", "Cu", "Cu", "Cu", "Cu", "Cu", "Cu", "Cu", "Hg", "Cu", "Cu", "Cu", "Cu", "Cu", "Cu", "Cu", "Cu", "Cu", "Cu", "Cu"], "cell": [[7.587539, 0.0, 0.0], [0.0, 7.587539, 0.0], [0.0, 2.402721, 19.598203]], "positions": [[5.680339, 9.417504, 15.156094], [6.960094, 3.927663, 15.828952], [5.694174, 6.105394, 16.364752], [6.954764, 8.175141, 16.91589], [5.69145, 2.674963, 17.58093], [6.955691, 4.810784, 18.139813], [5.690177, 6.918482, 18.732785], [6.954887, 9.001013, 19.334414], [0.630705, 1.135143, 0.322824], [1.894367, 3.242057, 0.917077], [0.630705, 5.330422, 1.513911], [1.894567, 7.453657, 2.092988], [0.630705, 1.97917, 2.696754], [1.895075, 4.065686, 3.322512], [0.630705, 6.173106, 3.85354], [1.894803, 0.734736, 4.464252], [6.959689, 7.385303, 14.42163], [6.952553, 3.128658, 13.487887], [5.72563, 5.202342, 14.108484], [0.630705, 6.782494, 12.309843], [7.01949, 8.901575, 11.925241], [0.630705, 3.593599, 11.412862], [6.974141, 5.584318, 10.543376], [0.630705, 7.707581, 10.024238], [6.95147, 2.315078, 9.624978], [0.630705, 4.358302, 8.829876], [6.95668, 6.426043, 8.152607], [0.630705, 1.064146, 7.796802], [6.952243, 3.055073, 7.205524], [1.895563, 4.933343, 5.727536], [0.630705, 7.016799, 6.113391], [0.630705, 2.784935, 5.109545], [0.630705, 9.409935, 15.149793], [1.888854, 3.927663, 15.828952], [0.630705, 6.092566, 16.311292], [1.894184, 8.175141, 16.91589], [0.630705, 2.671159, 17.573737], [1.893258, 4.810784, 18.139813], [0.630705, 6.911842, 18.710717], [1.894061, 9.001013, 19.334414], [3.158062, 1.135983, 0.329802], [4.424474, 3.244872, 0.929882], [3.159388, 5.333823, 1.521448], [4.424474, 7.455605, 2.096974], [3.159229, 1.979582, 2.70098], [4.424474, 4.067183, 3.327626], [3.159376, 6.175333, 3.856836], [4.424474, 0.735015, 4.467418], [1.889259, 7.385303, 14.42163], [1.896395, 3.128658, 13.487887], [0.630705, 5.170951, 14.014027], [3.108999, 6.673654, 12.316111], [1.829459, 8.901575, 11.925241], [3.14336, 3.669623, 11.423568], [1.874808, 5.584318, 10.543376], [3.138172, 7.684708, 10.018276], [1.897479, 2.315078, 9.624978], [3.157321, 4.368267, 8.840295], [1.892269, 6.426043, 8.152607], [3.160684, 1.063994, 7.801856], [1.896705, 3.055073, 7.205524], [4.424474, 4.936392, 5.728921], [3.158897, 7.018493, 6.116667], [3.159961, 2.785114, 5.11053], [3.16861, 9.417504, 15.156094], [4.424474, 3.958228, 15.87811], [3.154774, 6.105394, 16.364752], [4.424474, 8.179835, 16.931792], [3.157498, 2.674963, 17.58093], [4.424474, 4.817675, 18.168115], [3.158772, 6.918482, 18.732785], [4.424474, 9.005905, 19.340816], [5.690886, 1.135983, 0.329802], [6.954582, 3.242057, 0.917077], [5.68956, 5.333823, 1.521448], [6.954382, 7.453657, 2.092988], [5.68972, 1.979582, 2.70098], [6.953873, 4.065686, 3.322512], [5.689572, 6.175333, 3.856836], [6.954145, 0.734736, 4.464252], [4.424474, 7.33137, 14.476082], [4.424474, 3.303859, 13.563341], [3.123318, 5.202342, 14.108484], [5.739949, 6.673654, 12.316111], [4.424474, 8.898029, 12.116812], [5.705588, 3.669623, 11.423568], [4.424474, 5.597009, 10.54454], [5.710777, 7.684708, 10.018276], [4.424474, 2.32976, 9.605585], [5.691628, 4.368267, 8.840295], [4.424474, 6.430158, 8.155769], [5.688265, 1.063994, 7.801856], [4.424474, 3.06128, 7.20568], [6.953386, 4.933343, 5.727536], [5.690051, 7.018493, 6.116667], [5.688988, 2.785114, 5.11053]]}, "relaxed_by_dft_angstrom": {"symbols": ["Cu", "Cu", "Cu", "Cu", "Cu", "Cu", "Cu", "Cu", "Cu", "Cu", "Cu", "Cu", "Cu", "Cu", "Cu", "Cu", "Cu", "Cu", "Cu", "Cu", "Cu", "Cu", "Cu", "Cu", "Cu", "Cu", "Cu", "Cu", "Cu", "Cu", "Cu", "Cu", "Cu", "Cu", "Cu", "Cu", "Cu", "Cu", "Cu", "Cu", "Cu", "Cu", "Cu", "Cu", "Cu", "Cu", "Cu", "Cu", "Cu", "Cu", "Cu", "Cu", "Cu", "Cu", "Cu", "Cu", "Cu", "Cu", "Cu", "Cu", "Cu", "Cu", "Cu", "Cu", "Cu", "Cu", "Cu", "Cu", "Cu", "Cu", "Cu", "Cu", "Cu", "Cu", "Cu", "Cu", "Cu", "Cu", "Cu", "Cu", "Cu", "Cu", "Cu", "Cu", "Hg", "Cu", "Cu", "Cu", "Cu", "Cu", "Cu", "Cu", "Cu", "Cu", "Cu", "Cu"], "cell": [[7.587539, 0.0, 0.0], [0.0, 7.587539, 0.0], [0.0, 2.402721, 19.598203]], "positions": [[5.680339, 9.417504, 15.156094], [6.960094, 3.927663, 15.828952], [5.694174, 6.105394, 16.364752], [6.954764, 8.175141, 16.91589], [5.69145, 2.674963, 17.58093], [6.955691, 4.810784, 18.139813], [5.690177, 6.918482, 18.732785], [6.954887, 9.001013, 19.334414], [0.630705, 1.135143, 0.322824], [1.894367, 3.242057, 0.917077], [0.630705, 5.330422, 1.513911], [1.894567, 7.453657, 2.092988], [0.630705, 1.97917, 2.696754], [1.895075, 4.065686, 3.322512], [0.630705, 6.173106, 3.85354], [1.894803, 0.734736, 4.464252], [6.959689, 7.385303, 14.42163], [6.952553, 3.128658, 13.487887], [5.72563, 5.202342, 14.108484], [0.630705, 6.782494, 12.309843], [7.01949, 8.901575, 11.925241], [0.630705, 3.593599, 11.412862], [6.974141, 5.584318, 10.543376], [0.630705, 7.707581, 10.024238], [6.95147, 2.315078, 9.624978], [0.630705, 4.358302, 8.829876], [6.95668, 6.426043, 8.152607], [0.630705, 1.064146, 7.796802], [6.952243, 3.055073, 7.205524], [1.895563, 4.933343, 5.727536], [0.630705, 7.016799, 6.113391], [0.630705, 2.784935, 5.109545], [0.630705, 9.409935, 15.149793], [1.888854, 3.927663, 15.828952], [0.630705, 6.092566, 16.311292], [1.894184, 8.175141, 16.91589], [0.630705, 2.671159, 17.573737], [1.893258, 4.810784, 18.139813], [0.630705, 6.911842, 18.710717], [1.894061, 9.001013, 19.334414], [3.158062, 1.135983, 0.329802], [4.424474, 3.244872, 0.929882], [3.159388, 5.333823, 1.521448], [4.424474, 7.455605, 2.096974], [3.159229, 1.979582, 2.70098], [4.424474, 4.067183, 3.327626], [3.159376, 6.175333, 3.856836], [4.424474, 0.735015, 4.467418], [1.889259, 7.385303, 14.42163], [1.896395, 3.128658, 13.487887], [0.630705, 5.170951, 14.014027], [3.108999, 6.673654, 12.316111], [1.829459, 8.901575, 11.925241], [3.14336, 3.669623, 11.423568], [1.874808, 5.584318, 10.543376], [3.138172, 7.684708, 10.018276], [1.897479, 2.315078, 9.624978], [3.157321, 4.368267, 8.840295], [1.892269, 6.426043, 8.152607], [3.160684, 1.063994, 7.801856], [1.896705, 3.055073, 7.205524], [4.424474, 4.936392, 5.728921], [3.158897, 7.018493, 6.116667], [3.159961, 2.785114, 5.11053], [3.16861, 9.417504, 15.156094], [4.424474, 3.958228, 15.87811], [3.154774, 6.105394, 16.364752], [4.424474, 8.179835, 16.931792], [3.157498, 2.674963, 17.58093], [4.424474, 4.817675, 18.168115], [3.158772, 6.918482, 18.732785], [4.424474, 9.005905, 19.340816], [5.690886, 1.135983, 0.329802], [6.954582, 3.242057, 0.917077], [5.68956, 5.333823, 1.521448], [6.954382, 7.453657, 2.092988], [5.68972, 1.979582, 2.70098], [6.953873, 4.065686, 3.322512], [5.689572, 6.175333, 3.856836], [6.954145, 0.734736, 4.464252], [4.424474, 7.33137, 14.476082], [4.424474, 3.303859, 13.563341], [3.123318, 5.202342, 14.108484], [5.739949, 6.673654, 12.316111], [4.424474, 8.898029, 12.116812], [5.705588, 3.669623, 11.423568], [4.424474, 5.597009, 10.54454], [5.710777, 7.684708, 10.018276], [4.424474, 2.32976, 9.605585], [5.691628, 4.368267, 8.840295], [4.424474, 6.430158, 8.155769], [5.688265, 1.063994, 7.801856], [4.424474, 3.06128, 7.20568], [6.953386, 4.933343, 5.727536], [5.690051, 7.018493, 6.116667], [5.688988, 2.785114, 5.11053]]}}, {"cell": "Σ9(221) tilt boundary with one Hg", "site": "in place of one Cu, 0.1 Å from site 2, with like sites only 2.53 Å apart, 10 neighbours at 2.50–2.65 Å and the next at 3.37", "energy_from_the_grain_eV": -0.294, "k_mesh": [4, 4, 2], "energy_eV": -643788.4118798209, "stress_GPa": [[-0.2726, -0.0, -0.0], [-0.0, -1.4924, 0.2917], [-0.0, 0.2917, -2.0634]], "total_site_moment_bohr_magnetons": 0.0, "start_made_by": "relaxation in the learned potential PET-OMat", "start_angstrom": {"symbols": ["Cu", "Cu", "Cu", "Cu", "Cu", "Cu", "Cu", "Cu", "Cu", "Cu", "Cu", "Cu", "Cu", "Cu", "Cu", "Cu", "Cu", "Cu", "Cu", "Cu", "Cu", "Cu", "Cu", "Cu", "Cu", "Cu", "Cu", "Cu", "Cu", "Cu", "Cu", "Cu", "Cu", "Cu", "Cu", "Cu", "Cu", "Cu", "Cu", "Cu", "Cu", "Cu", "Cu", "Cu", "Cu", "Cu", "Cu", "Cu", "Cu", "Cu", "Cu", "Cu", "Cu", "Cu", "Cu", "Cu", "Cu", "Cu", "Cu", "Cu", "Hg", "Cu", "Cu", "Cu", "Cu", "Cu", "Cu", "Cu", "Cu", "Cu", "Cu", "Cu", "Cu", "Cu", "Cu", "Cu", "Cu", "Cu", "Cu", "Cu", "Cu", "Cu", "Cu", "Cu", "Cu", "Cu", "Cu", "Cu", "Cu", "Cu", "Cu", "Cu", "Cu", "Cu", "Cu", "Cu"], "cell": [[7.587539, 0.0, 0.0], [0.0, 7.587539, 0.0], [0.0, 2.402721, 19.598203]], "positions": [[5.689064, 9.376369, 15.165203], [6.952174, 3.929457, 15.789128], [5.689064, 6.055371, 16.30701], [6.953069, 8.141057, 16.923649], [5.689064, 2.664362, 17.54191], [6.953485, 4.792484, 18.111977], [5.689064, 6.888205, 18.70491], [6.951537, 8.992849, 19.300815], [0.629554, 1.122439, 0.286934], [1.895295, 3.220518, 0.877547], [0.627397, 5.330019, 1.469137], [1.895295, 7.449869, 2.047182], [0.628425, 1.957679, 2.665743], [1.895295, 4.059421, 3.227447], [0.612001, 6.204517, 3.795456], [1.895295, 0.721335, 4.451206], [6.952647, 7.331677, 14.499962], [6.948733, 3.089023, 13.514228], [5.689064, 5.15813, 13.944954], [0.624523, 6.932388, 12.417751], [6.955396, 8.968706, 11.892715], [0.627795, 3.593946, 11.475214], [6.93983, 5.641439, 10.770126], [0.629639, 7.691771, 10.083585], [6.94749, 2.309496, 9.62989], [0.590533, 4.431079, 9.085403], [6.949374, 6.413533, 8.207378], [0.590361, 1.018675, 7.848957], [6.892464, 3.142094, 7.268242], [1.895295, 5.006959, 5.490505], [0.630696, 7.000521, 6.131571], [0.590237, 2.790059, 5.019516], [0.630209, 9.376499, 15.160012], [1.895295, 3.92912, 15.793623], [0.630492, 6.056896, 16.307117], [1.895295, 8.140959, 16.919604], [0.629599, 2.661173, 17.53805], [1.895295, 4.790417, 18.107919], [0.629745, 6.887747, 18.698511], [1.895295, 8.990341, 19.294985], [3.161035, 1.122439, 0.286934], [4.425255, 3.226171, 0.895355], [3.163192, 5.330019, 1.469137], [4.430829, 7.456101, 2.054638], [3.162164, 1.957679, 2.665743], [4.43021, 4.071884, 3.276368], [3.178588, 6.204517, 3.795456], [4.429033, 0.718401, 4.461612], [1.895295, 7.332215, 14.495415], [1.895295, 3.099998, 13.522347], [0.628904, 5.15244, 13.960011], [3.166066, 6.932388, 12.417751], [1.895295, 8.951932, 11.945832], [3.162794, 3.593946, 11.475214], [1.895295, 5.633169, 10.77559], [3.16095, 7.691771, 10.083585], [1.895295, 2.284488, 9.704737], [3.200056, 4.431079, 9.085403], [1.895295, 6.420578, 8.22831], [3.200228, 1.018675, 7.848957], [1.895295, 3.202592, 7.223518], [4.427101, 4.932483, 5.666311], [3.159893, 7.000521, 6.131571], [3.200352, 2.790059, 5.019516], [3.160381, 9.376499, 15.160012], [4.425955, 3.929457, 15.789128], [3.160097, 6.056896, 16.307117], [4.425059, 8.141057, 16.923649], [3.16099, 2.661173, 17.53805], [4.424643, 4.792484, 18.111977], [3.160844, 6.887747, 18.698511], [4.426591, 8.992849, 19.300815], [5.689064, 1.129761, 0.295095], [6.952873, 3.226171, 0.895355], [5.689064, 5.330523, 1.484492], [6.947299, 7.456101, 2.054638], [5.689064, 1.972687, 2.692218], [6.947918, 4.071884, 3.276368], [5.689064, 6.186122, 3.828189], [6.949095, 0.718401, 4.461612], [4.425481, 7.331677, 14.499962], [4.429396, 3.089023, 13.514228], [3.161685, 5.15244, 13.960011], [5.689064, 6.955436, 12.410427], [4.422732, 8.968706, 11.892715], [5.689064, 3.589831, 11.452012], [4.438298, 5.641439, 10.770126], [5.689064, 7.707505, 10.049488], [4.430638, 2.309496, 9.62989], [5.689064, 4.414084, 9.010976], [4.428754, 6.413533, 8.207378], [5.689064, 1.067607, 7.79215], [4.485665, 3.142094, 7.268242], [6.951027, 4.932483, 5.666311], [5.689064, 6.99305, 6.13375], [5.689064, 2.776743, 5.119547]]}, "relaxed_by_dft_angstrom": {"symbols": ["Cu", "Cu", "Cu", "Cu", "Cu", "Cu", "Cu", "Cu", "Cu", "Cu", "Cu", "Cu", "Cu", "Cu", "Cu", "Cu", "Cu", "Cu", "Cu", "Cu", "Cu", "Cu", "Cu", "Cu", "Cu", "Cu", "Cu", "Cu", "Cu", "Cu", "Cu", "Cu", "Cu", "Cu", "Cu", "Cu", "Cu", "Cu", "Cu", "Cu", "Cu", "Cu", "Cu", "Cu", "Cu", "Cu", "Cu", "Cu", "Cu", "Cu", "Cu", "Cu", "Cu", "Cu", "Cu", "Cu", "Cu", "Cu", "Cu", "Cu", "Hg", "Cu", "Cu", "Cu", "Cu", "Cu", "Cu", "Cu", "Cu", "Cu", "Cu", "Cu", "Cu", "Cu", "Cu", "Cu", "Cu", "Cu", "Cu", "Cu", "Cu", "Cu", "Cu", "Cu", "Cu", "Cu", "Cu", "Cu", "Cu", "Cu", "Cu", "Cu", "Cu", "Cu", "Cu", "Cu"], "cell": [[7.587539, 0.0, 0.0], [0.0, 7.587539, 0.0], [0.0, 2.402721, 19.598203]], "positions": [[5.689064, 9.376369, 15.165203], [6.952174, 3.929457, 15.789128], [5.689064, 6.055371, 16.30701], [6.953069, 8.141057, 16.923649], [5.689064, 2.664362, 17.54191], [6.953485, 4.792484, 18.111977], [5.689064, 6.888205, 18.70491], [6.951537, 8.992849, 19.300815], [0.629554, 1.122439, 0.286934], [1.895295, 3.220518, 0.877547], [0.627397, 5.330019, 1.469137], [1.895295, 7.449869, 2.047182], [0.628425, 1.957679, 2.665743], [1.895295, 4.059421, 3.227447], [0.612001, 6.204517, 3.795456], [1.895295, 0.721335, 4.451206], [6.952647, 7.331677, 14.499962], [6.948733, 3.089023, 13.514228], [5.689064, 5.15813, 13.944954], [0.624523, 6.932388, 12.417751], [6.955396, 8.968706, 11.892715], [0.627795, 3.593946, 11.475214], [6.93983, 5.641439, 10.770126], [0.629639, 7.691771, 10.083585], [6.94749, 2.309496, 9.62989], [0.590533, 4.431079, 9.085403], [6.949374, 6.413533, 8.207378], [0.590361, 1.018675, 7.848957], [6.892464, 3.142094, 7.268242], [1.895295, 5.006959, 5.490505], [0.630696, 7.000521, 6.131571], [0.590237, 2.790059, 5.019516], [0.630209, 9.376499, 15.160012], [1.895295, 3.92912, 15.793623], [0.630492, 6.056896, 16.307117], [1.895295, 8.140959, 16.919604], [0.629599, 2.661173, 17.53805], [1.895295, 4.790417, 18.107919], [0.629745, 6.887747, 18.698511], [1.895295, 8.990341, 19.294985], [3.161035, 1.122439, 0.286934], [4.425255, 3.226171, 0.895355], [3.163192, 5.330019, 1.469137], [4.430829, 7.456101, 2.054638], [3.162164, 1.957679, 2.665743], [4.43021, 4.071884, 3.276368], [3.178588, 6.204517, 3.795456], [4.429033, 0.718401, 4.461612], [1.895295, 7.332215, 14.495415], [1.895295, 3.099998, 13.522347], [0.628904, 5.15244, 13.960011], [3.166066, 6.932388, 12.417751], [1.895295, 8.951932, 11.945832], [3.162794, 3.593946, 11.475214], [1.895295, 5.633169, 10.77559], [3.16095, 7.691771, 10.083585], [1.895295, 2.284488, 9.704737], [3.200056, 4.431079, 9.085403], [1.895295, 6.420578, 8.22831], [3.200228, 1.018675, 7.848957], [1.895295, 3.202592, 7.223518], [4.427101, 4.932483, 5.666311], [3.159893, 7.000521, 6.131571], [3.200352, 2.790059, 5.019516], [3.160381, 9.376499, 15.160012], [4.425955, 3.929457, 15.789128], [3.160097, 6.056896, 16.307117], [4.425059, 8.141057, 16.923649], [3.16099, 2.661173, 17.53805], [4.424643, 4.792484, 18.111977], [3.160844, 6.887747, 18.698511], [4.426591, 8.992849, 19.300815], [5.689064, 1.129761, 0.295095], [6.952873, 3.226171, 0.895355], [5.689064, 5.330523, 1.484492], [6.947299, 7.456101, 2.054638], [5.689064, 1.972687, 2.692218], [6.947918, 4.071884, 3.276368], [5.689064, 6.186122, 3.828189], [6.949095, 0.718401, 4.461612], [4.425481, 7.331677, 14.499962], [4.429396, 3.089023, 13.514228], [3.161685, 5.15244, 13.960011], [5.689064, 6.955436, 12.410427], [4.422732, 8.968706, 11.892715], [5.689064, 3.589831, 11.452012], [4.438298, 5.641439, 10.770126], [5.689064, 7.707505, 10.049488], [4.430638, 2.309496, 9.62989], [5.689064, 4.414084, 9.010976], [4.428754, 6.413533, 8.207378], [5.689064, 1.067607, 7.79215], [4.485665, 3.142094, 7.268242], [6.951027, 4.932483, 5.666311], [5.689064, 6.99305, 6.13375], [5.689064, 2.776743, 5.119547]]}}, {"cell": "clean Σ5(100) twist boundary", "dft_version": "0.2.0", "k_mesh": [4, 4, 2], "energy_eV": -663116.5369925527, "stress_GPa": [[1.9178, -0.0, -0.0], [-0.0, 1.9178, -0.0], [-0.0, -0.0, 0.3681]], "total_site_moment_bohr_magnetons": 0.0, "start_made_by": "relaxation in the learned potential PET-OMat", "start_angstrom": {"symbols": ["Cu", "Cu", "Cu", "Cu", "Cu", "Cu", "Cu", "Cu", "Cu", "Cu", "Cu", "Cu", "Cu", "Cu", "Cu", "Cu", "Cu", "Cu", "Cu", "Cu", "Cu", "Cu", "Cu", "Cu", "Cu", "Cu", "Cu", "Cu", "Cu", "Cu", "Cu", "Cu", "Cu", "Cu", "Cu", "Cu", "Cu", "Cu", "Cu", "Cu", "Cu", "Cu", "Cu", "Cu", "Cu", "Cu", "Cu", "Cu", "Cu", "Cu", "Cu", "Cu", "Cu", "Cu", "Cu", "Cu", "Cu", "Cu", "Cu", "Cu", "Cu", "Cu", "Cu", "Cu", "Cu", "Cu", "Cu", "Cu", "Cu", "Cu", "Cu", "Cu", "Cu", "Cu", "Cu", "Cu", "Cu", "Cu", "Cu", "Cu", "Cu", "Cu", "Cu", "Cu", "Cu", "Cu", "Cu", "Cu", "Cu", "Cu", "Cu", "Cu", "Cu", "Cu", "Cu", "Cu", "Cu", "Cu", "Cu", "Cu"], "cell": [[7.587539, -2.52918, 0.0], [2.52918, 7.587539, 0.0], [0.0, 0.0, 18.470154]], "positions": [[7.261656, 2.404228, 14.941692], [2.287667, 2.34322, 14.941692], [2.275986, 4.945088, 14.718425], [9.851844, 5.017777, 14.941692], [7.407034, -0.10159, 14.941692], [8.618643, 3.662441, 16.676034], [3.520868, 3.698556, 16.676034], [6.051698, 1.131611, 16.676034], [1.011396, 1.151319, 16.74681], [8.616992, 1.171027, 16.676034], [9.851674, 4.936952, 0.010568], [7.326209, -0.10142, 0.010568], [7.342481, 2.404058, 0.010568], [2.287837, 2.424045, 0.010568], [2.275986, 4.945088, 0.010568], [1.011396, 1.151319, 1.74448], [8.616992, 1.171027, 1.815255], [8.618643, 3.662441, 1.815255], [3.520868, 3.698556, 1.815255], [6.051698, 1.131611, 1.815255], [2.287667, 2.34322, 3.549598], [2.275986, 4.945088, 3.772865], [4.793484, 2.488598, 3.549598], [7.407034, -0.10159, 3.549598], [7.261656, 2.404228, 3.549598], [8.144241, 2.110033, 12.784675], [2.581862, 3.225805, 12.784675], [9.557648, 4.135192, 12.784675], [6.524449, 0.192605, 12.784675], [1.011396, 1.151319, 13.007942], [2.275986, 4.945088, 10.979556], [4.32593, 3.430202, 11.050332], [6.320052, 1.936674, 11.050332], [8.348638, 0.365964, 11.050332], [7.81358, 3.930795, 11.050332], [6.58921, 0.144246, 9.245645], [1.011396, 1.151319, 9.245645], [8.07948, 2.158392, 9.245645], [2.533503, 3.161043, 9.245645], [9.606008, 4.199954, 9.245645], [8.348638, 0.365964, 7.440958], [2.755221, 1.401616, 7.440958], [2.275986, 4.945088, 7.511734], [4.32593, 3.430202, 7.440958], [6.320052, 1.936674, 7.440958], [2.581862, 3.225805, 5.706615], [9.557648, 4.135192, 5.706615], [6.524449, 0.192605, 5.706615], [1.011396, 1.151319, 5.483348], [8.144241, 2.110033, 5.706615], [2.203297, -0.124952, 14.941692], [7.346026, 4.872399, 14.941692], [4.805165, -0.113271, 14.718425], [4.793484, 2.488598, 14.941692], [4.877854, 4.956769, 14.941692], [3.560284, 1.133261, 16.676034], [6.050047, -1.359803, 16.676034], [3.522518, 6.18997, 16.676034], [6.069755, 3.680498, 16.74681], [6.087813, 6.229386, 16.676034], [4.793315, 2.407773, 0.010568], [4.797029, 4.956939, 0.010568], [2.284122, -0.125121, 0.010568], [7.346196, 4.953224, 0.010568], [4.805165, -0.113271, 0.010568], [6.069755, 3.680498, 1.74448], [6.087813, 6.229386, 1.815255], [3.560284, 1.133261, 1.815255], [6.050047, -1.359803, 1.815255], [3.522518, 6.18997, 1.815255], [7.346026, 4.872399, 3.549598], [4.805165, -0.113271, 3.772865], [9.851844, 5.017777, 3.549598], [4.877854, 4.956769, 3.549598], [2.203297, -0.124952, 3.549598], [3.085882, -0.419147, 12.784675], [7.640221, 5.754985, 12.784675], [4.499289, 1.606012, 12.784675], [3.995269, 5.250964, 12.784675], [6.069755, 3.680498, 13.007942], [4.805165, -0.113271, 10.979556], [6.85511, -1.628157, 11.050332], [3.790872, 6.995033, 11.050332], [5.819459, 5.424323, 11.050332], [2.755221, 1.401616, 11.050332], [4.060031, 5.202605, 9.245645], [6.069755, 3.680498, 9.245645], [3.021121, -0.370788, 9.245645], [7.591862, 5.690223, 9.245645], [4.547649, 1.670774, 9.245645], [5.819459, 5.424323, 7.440958], [7.81358, 3.930795, 7.440958], [4.805165, -0.113271, 7.511734], [6.85511, -1.628157, 7.440958], [3.790872, 6.995033, 7.440958], [7.640221, 5.754985, 5.706615], [4.499289, 1.606012, 5.706615], [3.995269, 5.250964, 5.706615], [6.069755, 3.680498, 5.483348], [3.085882, -0.419147, 5.706615]]}, "relaxed_by_dft_angstrom": {"symbols": ["Cu", "Cu", "Cu", "Cu", "Cu", "Cu", "Cu", "Cu", "Cu", "Cu", "Cu", "Cu", "Cu", "Cu", "Cu", "Cu", "Cu", "Cu", "Cu", "Cu", "Cu", "Cu", "Cu", "Cu", "Cu", "Cu", "Cu", "Cu", "Cu", "Cu", "Cu", "Cu", "Cu", "Cu", "Cu", "Cu", "Cu", "Cu", "Cu", "Cu", "Cu", "Cu", "Cu", "Cu", "Cu", "Cu", "Cu", "Cu", "Cu", "Cu", "Cu", "Cu", "Cu", "Cu", "Cu", "Cu", "Cu", "Cu", "Cu", "Cu", "Cu", "Cu", "Cu", "Cu", "Cu", "Cu", "Cu", "Cu", "Cu", "Cu", "Cu", "Cu", "Cu", "Cu", "Cu", "Cu", "Cu", "Cu", "Cu", "Cu", "Cu", "Cu", "Cu", "Cu", "Cu", "Cu", "Cu", "Cu", "Cu", "Cu", "Cu", "Cu", "Cu", "Cu", "Cu", "Cu", "Cu", "Cu", "Cu", "Cu"], "cell": [[7.587539, -2.52918, 0.0], [2.52918, 7.587539, 0.0], [0.0, 0.0, 18.470154]], "positions": [[7.261656, 2.404228, 14.941692], [2.287667, 2.34322, 14.941692], [2.275986, 4.945088, 14.718425], [9.851844, 5.017777, 14.941692], [7.407034, -0.10159, 14.941692], [8.618643, 3.662441, 16.676035], [3.520868, 3.698556, 16.676035], [6.051698, 1.131611, 16.676035], [1.011396, 1.151319, 16.74681], [8.616992, 1.171027, 16.676035], [9.851674, 4.936952, 0.010568], [7.326209, -0.10142, 0.010568], [7.342481, 2.404058, 0.010568], [2.287836, 2.424045, 0.010568], [2.275986, 4.945088, 0.010568], [1.011396, 1.151319, 1.744479], [8.616992, 1.171027, 1.815255], [8.618643, 3.662441, 1.815255], [3.520868, 3.698556, 1.815255], [6.051698, 1.131611, 1.815255], [2.287667, 2.34322, 3.549598], [2.275986, 4.945088, 3.772865], [4.793484, 2.488598, 3.549598], [7.407034, -0.10159, 3.549598], [7.261656, 2.404228, 3.549598], [8.144241, 2.110032, 12.784675], [2.581862, 3.225805, 12.784675], [9.557649, 4.135192, 12.784675], [6.524449, 0.192605, 12.784675], [1.011396, 1.151319, 13.007942], [2.275986, 4.945088, 10.979556], [4.32593, 3.430202, 11.050332], [6.320052, 1.936674, 11.050332], [8.348638, 0.365964, 11.050332], [7.81358, 3.930795, 11.050332], [6.58921, 0.144246, 9.245645], [1.011396, 1.151319, 9.245645], [8.07948, 2.158392, 9.245645], [2.533503, 3.161043, 9.245645], [9.606008, 4.199954, 9.245645], [8.348638, 0.365964, 7.440958], [2.755221, 1.401616, 7.440958], [2.275986, 4.945088, 7.511733], [4.32593, 3.430202, 7.440958], [6.320052, 1.936674, 7.440958], [2.581862, 3.225805, 5.706615], [9.557649, 4.135192, 5.706615], [6.524449, 0.192605, 5.706615], [1.011396, 1.151319, 5.483348], [8.144241, 2.110032, 5.706615], [2.203297, -0.124952, 14.941692], [7.346026, 4.872399, 14.941692], [4.805165, -0.113271, 14.718425], [4.793484, 2.488598, 14.941692], [4.877854, 4.956769, 14.941692], [3.560283, 1.133261, 16.676035], [6.050047, -1.359803, 16.676035], [3.522518, 6.18997, 16.676035], [6.069755, 3.680498, 16.74681], [6.087813, 6.229386, 16.676035], [4.793315, 2.407773, 0.010568], [4.797029, 4.956939, 0.010568], [2.284122, -0.125122, 0.010568], [7.346196, 4.953224, 0.010568], [4.805165, -0.113271, 0.010568], [6.069755, 3.680498, 1.744479], [6.087813, 6.229386, 1.815255], [3.560283, 1.133261, 1.815255], [6.050047, -1.359803, 1.815255], [3.522518, 6.18997, 1.815255], [7.346026, 4.872399, 3.549598], [4.805165, -0.113271, 3.772865], [9.851844, 5.017777, 3.549598], [4.877854, 4.956769, 3.549598], [2.203297, -0.124952, 3.549598], [3.085882, -0.419147, 12.784675], [7.640221, 5.754985, 12.784675], [4.499289, 1.606012, 12.784675], [3.995269, 5.250964, 12.784675], [6.069755, 3.680498, 13.007942], [4.805165, -0.113271, 10.979556], [6.85511, -1.628158, 11.050332], [3.790872, 6.995033, 11.050332], [5.819459, 5.424323, 11.050332], [2.755221, 1.401616, 11.050332], [4.060031, 5.202605, 9.245645], [6.069755, 3.680498, 9.245645], [3.02112, -0.370788, 9.245645], [7.591862, 5.690223, 9.245645], [4.547648, 1.670774, 9.245645], [5.819459, 5.424323, 7.440958], [7.81358, 3.930795, 7.440958], [4.805165, -0.113271, 7.511733], [6.85511, -1.628158, 7.440958], [3.790872, 6.995033, 7.440958], [7.640221, 5.754985, 5.706615], [4.499289, 1.606012, 5.706615], [3.995269, 5.250964, 5.706615], [6.069755, 3.680498, 5.483348], [3.085882, -0.419147, 5.706615]]}}, {"cell": "Σ5(100) twist boundary with one Hg", "site": "in place of one Cu, 0.0 Å from site 2, 12 neighbours at 2.68–2.72 Å and the next at 3.50", "energy_from_the_grain_eV": -0.711, "k_mesh": [4, 4, 2], "energy_eV": -670313.0149418978, "stress_GPa": [[0.8733, 0.0, 0.0], [0.0, 0.8733, -0.0], [0.0, -0.0, -0.6954]], "total_site_moment_bohr_magnetons": 0.0, "start_made_by": "relaxation in the learned potential PET-OMat", "start_angstrom": {"symbols": ["Cu", "Cu", "Cu", "Cu", "Cu", "Cu", "Cu", "Cu", "Cu", "Cu", "Cu", "Cu", "Cu", "Cu", "Cu", "Cu", "Cu", "Cu", "Cu", "Cu", "Cu", "Hg", "Cu", "Cu", "Cu", "Cu", "Cu", "Cu", "Cu", "Cu", "Cu", "Cu", "Cu", "Cu", "Cu", "Cu", "Cu", "Cu", "Cu", "Cu", "Cu", "Cu", "Cu", "Cu", "Cu", "Cu", "Cu", "Cu", "Cu", "Cu", "Cu", "Cu", "Cu", "Cu", "Cu", "Cu", "Cu", "Cu", "Cu", "Cu", "Cu", "Cu", "Cu", "Cu", "Cu", "Cu", "Cu", "Cu", "Cu", "Cu", "Cu", "Cu", "Cu", "Cu", "Cu", "Cu", "Cu", "Cu", "Cu", "Cu", "Cu", "Cu", "Cu", "Cu", "Cu", "Cu", "Cu", "Cu", "Cu", "Cu", "Cu", "Cu", "Cu", "Cu", "Cu", "Cu", "Cu", "Cu", "Cu", "Cu"], "cell": [[7.587539, -2.52918, 0.0], [2.52918, 7.587539, 0.0], [0.0, 0.0, 18.470154]], "positions": [[7.261347, 2.407144, 14.93684], [2.288936, 2.345662, 14.93684], [2.276703, 4.948557, 14.717949], [9.852009, 5.022272, 14.93684], [7.411037, -0.097691, 14.935367], [8.620303, 3.666238, 16.664301], [3.520642, 3.701696, 16.664301], [6.050328, 1.134002, 16.658327], [1.012113, 1.154788, 16.731523], [8.617381, 1.175438, 16.664301], [9.855662, 4.948828, -0.014463], [7.319176, -0.09822, -0.014411], [7.334791, 2.410798, -0.014463], [2.285282, 2.419106, -0.014463], [2.276703, 4.948557, -0.006819], [1.012113, 1.154788, 1.729031], [8.582647, 1.154081, 1.757351], [8.598945, 3.700972, 1.757351], [3.541999, 3.666962, 1.757351], [6.035453, 1.142527, 1.797972], [2.278462, 2.252997, 3.572423], [2.276703, 4.948557, 3.793495], [4.751643, 2.484898, 3.547829], [7.400582, -0.055563, 3.547829], [7.168681, 2.417618, 3.572423], [8.147316, 2.113, 12.789277], [2.58308, 3.231631, 12.789277], [9.557864, 4.136303, 12.789277], [6.524464, 0.19929, 12.788968], [1.012113, 1.154788, 13.011155], [2.276703, 4.948557, 10.989319], [4.325801, 3.434371, 11.063036], [6.321254, 1.942559, 11.064865], [8.350055, 0.370279, 11.063036], [7.815144, 3.933564, 11.063036], [6.587944, 0.147191, 9.273117], [1.012113, 1.154788, 9.269491], [8.080445, 2.160715, 9.264255], [2.535365, 3.164761, 9.264255], [9.60558, 4.203174, 9.264255], [8.345076, 0.361462, 7.475923], [2.767995, 1.396674, 7.477091], [2.276703, 4.948557, 7.530969], [4.334618, 3.429392, 7.475923], [6.312359, 1.928085, 7.477091], [2.576699, 3.173307, 5.77263], [9.564245, 4.194627, 5.77263], [6.52566, 0.1739, 5.723387], [1.012113, 1.154788, 5.516664], [8.088992, 2.119381, 5.77263], [2.200728, -0.121914, 14.935367], [7.347174, 4.872582, 14.935367], [4.805882, -0.109802, 14.711909], [4.793771, 2.495352, 14.935367], [4.879598, 4.96079, 14.93684], [3.562078, 1.134644, 16.658327], [6.049687, -1.354248, 16.658327], [3.523564, 6.192496, 16.664301], [6.070472, 3.683967, 16.731523], [6.090616, 6.233932, 16.658327], [4.7943, 2.403491, -0.014411], [4.806154, 4.957137, -0.014463], [2.292589, -0.121385, -0.014411], [7.346645, 4.964443, -0.014411], [4.805882, -0.109802, -0.009934], [6.070472, 3.683967, 1.729031], [6.105492, 6.225407, 1.797972], [3.553553, 1.119769, 1.797972], [6.058212, -1.339373, 1.797972], [3.558298, 6.213854, 1.757351], [7.389301, 4.883037, 3.547829], [4.805882, -0.109802, 3.776831], [9.862483, 5.114938, 3.572423], [4.972263, 4.950317, 3.572423], [2.211182, -0.164041, 3.547829], [3.087301, -0.418894, 12.788968], [7.644154, 5.759155, 12.788968], [4.49679, 1.608779, 12.788968], [3.993629, 5.254935, 12.789277], [6.070472, 3.683967, 13.011155], [4.805882, -0.109802, 10.996804], [6.858244, -1.625174, 11.064865], [3.790889, 6.997655, 11.063036], [5.81969, 5.425375, 11.064865], [2.753521, 1.40557, 11.064865], [4.060499, 5.207219, 9.264255], [6.070472, 3.683967, 9.269491], [3.02382, -0.366795, 9.273117], [7.592055, 5.695675, 9.273117], [4.548889, 1.67226, 9.273117], [5.828586, 5.439849, 7.477091], [7.806326, 3.938543, 7.475923], [4.805882, -0.109802, 7.535354], [6.84377, -1.616279, 7.477091], [3.795869, 7.006473, 7.475923], [7.618764, 5.757959, 5.723387], [4.52218, 1.609976, 5.723387], [4.051953, 5.248554, 5.77263], [6.070472, 3.683967, 5.516664], [3.086104, -0.393504, 5.723387]]}, "relaxed_by_dft_angstrom": {"symbols": ["Cu", "Cu", "Cu", "Cu", "Cu", "Cu", "Cu", "Cu", "Cu", "Cu", "Cu", "Cu", "Cu", "Cu", "Cu", "Cu", "Cu", "Cu", "Cu", "Cu", "Cu", "Hg", "Cu", "Cu", "Cu", "Cu", "Cu", "Cu", "Cu", "Cu", "Cu", "Cu", "Cu", "Cu", "Cu", "Cu", "Cu", "Cu", "Cu", "Cu", "Cu", "Cu", "Cu", "Cu", "Cu", "Cu", "Cu", "Cu", "Cu", "Cu", "Cu", "Cu", "Cu", "Cu", "Cu", "Cu", "Cu", "Cu", "Cu", "Cu", "Cu", "Cu", "Cu", "Cu", "Cu", "Cu", "Cu", "Cu", "Cu", "Cu", "Cu", "Cu", "Cu", "Cu", "Cu", "Cu", "Cu", "Cu", "Cu", "Cu", "Cu", "Cu", "Cu", "Cu", "Cu", "Cu", "Cu", "Cu", "Cu", "Cu", "Cu", "Cu", "Cu", "Cu", "Cu", "Cu", "Cu", "Cu", "Cu", "Cu"], "cell": [[7.587539, -2.52918, 0.0], [2.52918, 7.587539, 0.0], [0.0, 0.0, 18.470154]], "positions": [[7.261347, 2.407144, 14.93684], [2.288936, 2.345662, 14.93684], [2.276703, 4.948557, 14.717949], [9.852009, 5.022272, 14.93684], [7.411037, -0.097691, 14.935367], [8.620303, 3.666238, 16.664301], [3.520642, 3.701696, 16.664301], [6.050328, 1.134002, 16.658327], [1.012113, 1.154788, 16.731523], [8.617381, 1.175438, 16.664301], [9.855662, 4.948828, -0.014463], [7.319176, -0.09822, -0.014411], [7.334791, 2.410798, -0.014463], [2.285282, 2.419106, -0.014463], [2.276703, 4.948557, -0.006819], [1.012113, 1.154788, 1.729031], [8.582647, 1.154081, 1.757351], [8.598945, 3.700972, 1.757351], [3.541999, 3.666962, 1.757351], [6.035453, 1.142527, 1.797972], [2.278462, 2.252997, 3.572423], [2.276703, 4.948557, 3.793495], [4.751643, 2.484898, 3.547829], [7.400582, -0.055563, 3.547829], [7.168681, 2.417618, 3.572423], [8.147316, 2.113, 12.789277], [2.58308, 3.231631, 12.789277], [9.557864, 4.136303, 12.789277], [6.524464, 0.19929, 12.788968], [1.012113, 1.154788, 13.011155], [2.276703, 4.948557, 10.989319], [4.325801, 3.434371, 11.063036], [6.321254, 1.942559, 11.064865], [8.350055, 0.370279, 11.063036], [7.815144, 3.933564, 11.063036], [6.587944, 0.147191, 9.273117], [1.012113, 1.154788, 9.269491], [8.080445, 2.160715, 9.264255], [2.535365, 3.164761, 9.264255], [9.60558, 4.203174, 9.264255], [8.345076, 0.361462, 7.475923], [2.767995, 1.396674, 7.477091], [2.276703, 4.948557, 7.530969], [4.334618, 3.429392, 7.475923], [6.312359, 1.928085, 7.477091], [2.576699, 3.173307, 5.77263], [9.564245, 4.194627, 5.77263], [6.52566, 0.1739, 5.723387], [1.012113, 1.154788, 5.516664], [8.088992, 2.119381, 5.77263], [2.200728, -0.121914, 14.935367], [7.347174, 4.872582, 14.935367], [4.805882, -0.109802, 14.711909], [4.793771, 2.495352, 14.935367], [4.879598, 4.96079, 14.93684], [3.562078, 1.134644, 16.658327], [6.049687, -1.354248, 16.658327], [3.523564, 6.192496, 16.664301], [6.070472, 3.683967, 16.731523], [6.090616, 6.233932, 16.658327], [4.7943, 2.403491, -0.014411], [4.806154, 4.957137, -0.014463], [2.292589, -0.121385, -0.014411], [7.346645, 4.964443, -0.014411], [4.805882, -0.109802, -0.009934], [6.070472, 3.683967, 1.729031], [6.105492, 6.225407, 1.797972], [3.553553, 1.119769, 1.797972], [6.058212, -1.339373, 1.797972], [3.558298, 6.213854, 1.757351], [7.389301, 4.883037, 3.547829], [4.805882, -0.109802, 3.776831], [9.862483, 5.114938, 3.572423], [4.972263, 4.950316, 3.572423], [2.211182, -0.164041, 3.547829], [3.087301, -0.418894, 12.788968], [7.644154, 5.759155, 12.788968], [4.49679, 1.608779, 12.788968], [3.993629, 5.254935, 12.789277], [6.070472, 3.683967, 13.011155], [4.805882, -0.109802, 10.996804], [6.858244, -1.625174, 11.064865], [3.790889, 6.997655, 11.063036], [5.81969, 5.425375, 11.064865], [2.753521, 1.40557, 11.064865], [4.060499, 5.207219, 9.264255], [6.070472, 3.683967, 9.269491], [3.02382, -0.366795, 9.273117], [7.592055, 5.695675, 9.273117], [4.548889, 1.67226, 9.273117], [5.828586, 5.439849, 7.477091], [7.806326, 3.938543, 7.475923], [4.805882, -0.109802, 7.535354], [6.84377, -1.616279, 7.477091], [3.795869, 7.006473, 7.475923], [7.618764, 5.757959, 5.723387], [4.52218, 1.609976, 5.723387], [4.051953, 5.248554, 5.77263], [6.070472, 3.683967, 5.516664], [3.086104, -0.393504, 5.723387]]}}, {"cell": "Σ5(100) twist boundary with one Hg", "site": "in place of one Cu, 0.2 Å from site 4, 12 neighbours at 2.68–2.72 Å and the next at 3.51", "energy_from_the_grain_eV": -0.674, "k_mesh": [4, 4, 2], "energy_eV": -670312.9765910035, "stress_GPa": [[0.3347, 0.0, 0.0], [0.0, 0.3347, -0.0], [0.0, -0.0, -0.7143]], "total_site_moment_bohr_magnetons": 0.0, "start_made_by": "relaxation in the learned potential PET-OMat", "start_angstrom": {"symbols": ["Cu", "Cu", "Cu", "Cu", "Cu", "Cu", "Cu", "Cu", "Cu", "Cu", "Cu", "Cu", "Cu", "Cu", "Cu", "Cu", "Cu", "Cu", "Cu", "Cu", "Cu", "Cu", "Cu", "Cu", "Cu", "Cu", "Cu", "Cu", "Cu", "Cu", "Cu", "Cu", "Cu", "Cu", "Cu", "Cu", "Cu", "Cu", "Cu", "Cu", "Cu", "Cu", "Cu", "Cu", "Cu", "Cu", "Cu", "Cu", "Cu", "Cu", "Cu", "Cu", "Cu", "Cu", "Cu", "Cu", "Cu", "Cu", "Cu", "Cu", "Cu", "Cu", "Cu", "Cu", "Cu", "Cu", "Cu", "Cu", "Cu", "Cu", "Cu", "Cu", "Cu", "Cu", "Cu", "Cu", "Cu", "Cu", "Cu", "Cu", "Cu", "Cu", "Cu", "Cu", "Cu", "Cu", "Cu", "Cu", "Cu", "Cu", "Cu", "Cu", "Hg", "Cu", "Cu", "Cu", "Cu", "Cu", "Cu", "Cu"], "cell": [[7.587539, -2.52918, 0.0], [2.52918, 7.587539, 0.0], [0.0, 0.0, 18.470154]], "positions": [[7.258486, 2.406806, 14.972024], [2.289274, 2.342802, 14.972024], [2.276702, 4.948557, 14.747448], [9.85167, 5.025132, 14.972024], [7.408577, -0.097525, 14.971229], [8.62155, 3.665367, 16.694284], [3.519394, 3.702567, 16.694284], [6.051048, 1.133251, 16.699863], [1.012112, 1.154788, 16.765722], [8.618252, 1.176685, 16.694284], [9.85668, 4.936605, 0.020362], [7.332515, -0.098718, 0.020032], [7.347013, 2.411815, 0.020362], [2.284264, 2.431329, 0.020362], [2.276702, 4.948557, 0.026198], [1.012112, 1.154788, 1.766729], [8.614674, 1.169954, 1.822965], [8.614818, 3.668945, 1.822965], [3.526125, 3.698989, 1.822965], [6.071765, 1.157194, 1.798526], [2.260788, 2.375881, 3.535372], [2.276702, 4.948557, 3.770843], [4.777288, 2.480375, 3.609979], [7.396059, -0.081208, 3.609979], [7.291566, 2.435291, 3.535372], [8.144673, 2.115467, 12.8251], [2.580612, 3.228988, 12.8251], [9.560332, 4.138946, 12.8251], [6.523619, 0.198783, 12.823062], [1.012112, 1.154788, 13.044887], [2.276702, 4.948557, 11.033048], [4.322619, 3.432014, 11.101061], [6.319796, 1.941561, 11.094934], [8.347698, 0.37346, 11.101061], [7.818325, 3.93592, 11.101061], [6.604689, 0.161917, 9.299242], [1.012112, 1.154788, 9.312014], [8.092914, 2.183428, 9.296196], [2.512651, 3.177229, 9.296196], [9.628293, 4.190705, 9.296196], [8.261201, 0.413964, 7.436769], [2.640839, 1.465016, 7.508417], [2.276702, 4.948557, 7.551023], [4.282115, 3.345516, 7.436769], [6.3807, 2.055241, 7.508417], [2.467394, 3.250742, 5.730491], [9.67355, 4.117192, 5.730491], [6.052116, 1.146213, 5.273541], [1.012112, 1.154788, 5.514645], [8.166427, 2.228685, 5.730491], [2.203187, -0.12208, 14.971229], [7.34734, 4.875041, 14.971229], [4.805882, -0.109802, 14.750049], [4.793604, 2.492893, 14.971229], [4.882457, 4.961128, 14.972024], [3.562829, 1.135364, 16.699863], [6.048935, -1.354969, 16.699863], [3.522692, 6.191249, 16.694284], [6.070472, 3.683967, 16.765722], [6.089896, 6.234683, 16.699863], [4.794797, 2.41683, 0.020032], [4.793931, 4.956119, 0.020362], [2.279249, -0.120887, 0.020032], [7.346146, 4.951104, 0.020032], [4.805882, -0.109802, 0.035409], [6.070472, 3.683967, 1.766729], [6.069178, 6.21074, 1.798526], [3.538886, 1.156081, 1.798526], [6.072878, -1.375686, 1.798526], [3.52627, 6.19798, 1.822965], [7.363656, 4.887559, 3.609979], [4.805882, -0.109802, 3.525015], [9.880156, 4.992053, 3.535372], [4.849378, 4.932643, 3.535372], [2.215705, -0.138397, 3.609979], [3.088145, -0.418388, 12.823062], [7.643648, 5.76, 12.823062], [4.497296, 1.607934, 12.823062], [3.996271, 5.252467, 12.8251], [6.070472, 3.683967, 13.044887], [4.805882, -0.109802, 11.023544], [6.857246, -1.623717, 11.094934], [3.793246, 6.994474, 11.101061], [5.821148, 5.426373, 11.094934], [2.754518, 1.404112, 11.094934], [4.04803, 5.184506, 9.296196], [6.070472, 3.683967, 9.312014], [3.007075, -0.381522, 9.299242], [7.606782, 5.678929, 9.299242], [4.534162, 1.689005, 9.299242], [5.760244, 5.312693, 7.508417], [7.858829, 4.022418, 7.436769], [4.805882, -0.109802, 7.283474], [6.970925, -1.684621, 7.508417], [3.879743, 6.95397, 7.436769], [8.591077, 6.231502, 5.273541], [3.549867, 1.136432, 5.273541], [3.974517, 5.139249, 5.730491], [6.070472, 3.683967, 5.514645], [3.559647, -1.365818, 5.273541]]}, "relaxed_by_dft_angstrom": {"symbols": ["Cu", "Cu", "Cu", "Cu", "Cu", "Cu", "Cu", "Cu", "Cu", "Cu", "Cu", "Cu", "Cu", "Cu", "Cu", "Cu", "Cu", "Cu", "Cu", "Cu", "Cu", "Cu", "Cu", "Cu", "Cu", "Cu", "Cu", "Cu", "Cu", "Cu", "Cu", "Cu", "Cu", "Cu", "Cu", "Cu", "Cu", "Cu", "Cu", "Cu", "Cu", "Cu", "Cu", "Cu", "Cu", "Cu", "Cu", "Cu", "Cu", "Cu", "Cu", "Cu", "Cu", "Cu", "Cu", "Cu", "Cu", "Cu", "Cu", "Cu", "Cu", "Cu", "Cu", "Cu", "Cu", "Cu", "Cu", "Cu", "Cu", "Cu", "Cu", "Cu", "Cu", "Cu", "Cu", "Cu", "Cu", "Cu", "Cu", "Cu", "Cu", "Cu", "Cu", "Cu", "Cu", "Cu", "Cu", "Cu", "Cu", "Cu", "Cu", "Cu", "Hg", "Cu", "Cu", "Cu", "Cu", "Cu", "Cu", "Cu"], "cell": [[7.587539, -2.52918, 0.0], [2.52918, 7.587539, 0.0], [0.0, 0.0, 18.470154]], "positions": [[7.260423, 2.406363, 14.971221], [2.289717, 2.344739, 14.971221], [2.276702, 4.948557, 14.748556], [9.851227, 5.023195, 14.971221], [7.406416, -0.098895, 14.971641], [8.619762, 3.665544, 16.692843], [3.521182, 3.70239, 16.692843], [6.050265, 1.134577, 16.701351], [1.012112, 1.154788, 16.766638], [8.618075, 1.174898, 16.692843], [9.856423, 4.936518, 0.01861], [7.333735, -0.095877, 0.021193], [7.3471, 2.411558, 0.01861], [2.284521, 2.431416, 0.01861], [2.276702, 4.948557, 0.02186], [1.012112, 1.154788, 1.764145], [8.614933, 1.17188, 1.821724], [8.616744, 3.668685, 1.821724], [3.5242, 3.699249, 1.821724], [6.072121, 1.160316, 1.798835], [2.258114, 2.376749, 3.540059], [2.276702, 4.948557, 3.772341], [4.778613, 2.475351, 3.598984], [7.391035, -0.082534, 3.598984], [7.292433, 2.437965, 3.540059], [8.144513, 2.116795, 12.823168], [2.579284, 3.228828, 12.823168], [9.561659, 4.139106, 12.823168], [6.524917, 0.198166, 12.823296], [1.012112, 1.154788, 13.04044], [2.276702, 4.948557, 11.027026], [4.320358, 3.431707, 11.098393], [6.317139, 1.939942, 11.095843], [8.347391, 0.375722, 11.098393], [7.820586, 3.936227, 11.098393], [6.602875, 0.161883, 9.298066], [1.012112, 1.154788, 9.312861], [8.08841, 2.183056, 9.296851], [2.513023, 3.172726, 9.296851], [9.62792, 4.195209, 9.296851], [8.271485, 0.41349, 7.45168], [2.643796, 1.463577, 7.506994], [2.276702, 4.948557, 7.55999], [4.28259, 3.355801, 7.45168], [6.379262, 2.052284, 7.506994], [2.471486, 3.250579, 5.739174], [9.669457, 4.117355, 5.739174], [6.050962, 1.148983, 5.2666], [1.012112, 1.154788, 5.516008], [8.166263, 2.224593, 5.739174], [2.205348, -0.12071, 14.971641], [7.345969, 4.877203, 14.971641], [4.805882, -0.109802, 14.749929], [4.794975, 2.490731, 14.971641], [4.880521, 4.961571, 14.971221], [3.561503, 1.134581, 16.701351], [6.050261, -1.354186, 16.701351], [3.522869, 6.193036, 16.692843], [6.070472, 3.683967, 16.766638], [6.090678, 6.233357, 16.701351], [4.791956, 2.418051, 0.021193], [4.793844, 4.956376, 0.01861], [2.278029, -0.123728, 0.021193], [7.348988, 4.949883, 0.021193], [4.805882, -0.109802, 0.03904], [6.070472, 3.683967, 1.764145], [6.068823, 6.207618, 1.798835], [3.535763, 1.156437, 1.798835], [6.076001, -1.376041, 1.798835], [3.526011, 6.196054, 1.821724], [7.36233, 4.892583, 3.598984], [4.805882, -0.109802, 3.520702], [9.88283, 4.991186, 3.540059], [4.848511, 4.929969, 3.540059], [2.220729, -0.137071, 3.598984], [3.086847, -0.417771, 12.823296], [7.64303, 5.758701, 12.823296], [4.497914, 1.609233, 12.823296], [3.996431, 5.251139, 12.823168], [6.070472, 3.683967, 13.04044], [4.805882, -0.109802, 11.024694], [6.855627, -1.62106, 11.095843], [3.793553, 6.992212, 11.098393], [5.823805, 5.427992, 11.095843], [2.756137, 1.401455, 11.095843], [4.052534, 5.184878, 9.296851], [6.070472, 3.683967, 9.312861], [3.008889, -0.381488, 9.298066], [7.606747, 5.680744, 9.298066], [4.534197, 1.68719, 9.298066], [5.761682, 5.31565, 7.506994], [7.858354, 4.012133, 7.45168], [4.805882, -0.109802, 7.277417], [6.967968, -1.683182, 7.506994], [3.869459, 6.954444, 7.45168], [8.593847, 6.232657, 5.2666], [3.547097, 1.135278, 5.2666], [3.974681, 5.143341, 5.739174], [6.070472, 3.683967, 5.516008], [3.560802, -1.368588, 5.2666]]}}, {"cell": "Σ5(100) twist boundary with one Hg", "site": "in place of one Cu, 0.1 Å from site 3, with like sites only 2.49 Å apart, 12 neighbours at 2.57–2.70 Å and the next at 3.47", "energy_from_the_grain_eV": -0.108, "k_mesh": [4, 4, 2], "energy_eV": -670312.402537801, "stress_GPa": [[0.6311, -0.0022, 0.2041], [-0.0022, 0.7163, 0.0105], [0.2041, 0.0105, -0.9021]], "total_site_moment_bohr_magnetons": 0.0, "start_made_by": "relaxation in the learned potential PET-OMat", "start_angstrom": {"symbols": ["Cu", "Cu", "Cu", "Cu", "Cu", "Cu", "Cu", "Cu", "Cu", "Cu", "Cu", "Cu", "Cu", "Cu", "Cu", "Cu", "Cu", "Cu", "Cu", "Cu", "Cu", "Cu", "Cu", "Cu", "Cu", "Cu", "Cu", "Cu", "Cu", "Cu", "Cu", "Cu", "Cu", "Cu", "Cu", "Cu", "Cu", "Cu", "Cu", "Cu", "Cu", "Cu", "Cu", "Cu", "Cu", "Cu", "Cu", "Cu", "Cu", "Cu", "Cu", "Cu", "Cu", "Cu", "Cu", "Hg", "Cu", "Cu", "Cu", "Cu", "Cu", "Cu", "Cu", "Cu", "Cu", "Cu", "Cu", "Cu", "Cu", "Cu", "Cu", "Cu", "Cu", "Cu", "Cu", "Cu", "Cu", "Cu", "Cu", "Cu", "Cu", "Cu", "Cu", "Cu", "Cu", "Cu", "Cu", "Cu", "Cu", "Cu", "Cu", "Cu", "Cu", "Cu", "Cu", "Cu", "Cu", "Cu", "Cu", "Cu"], "cell": [[7.587539, -2.52918, 0.0], [2.52918, 7.587539, 0.0], [0.0, 0.0, 18.470154]], "positions": [[7.235104, 2.401578, 14.910335], [2.135483, 2.436749, 14.869078], [2.25311, 5.00375, 14.710723], [9.657712, 5.065249, 14.899805], [7.323062, -0.093041, 14.94843], [8.529633, 3.674743, 16.681161], [3.455252, 3.764732, 16.684337], [6.082479, 1.138618, 16.700585], [0.846296, 1.154627, 16.742639], [8.567534, 1.188999, 16.690947], [9.752195, 4.940734, 0.043443], [7.256725, -0.103963, 0.053424], [7.287943, 2.402764, 0.048449], [2.188517, 2.450608, 0.066174], [2.201428, 4.964184, 0.038439], [0.935273, 1.140705, 1.782662], [8.546169, 1.182157, 1.855624], [8.545057, 3.658197, 1.865372], [3.445897, 3.696271, 1.841392], [5.9859, 1.128938, 1.855027], [2.206614, 2.347418, 3.563691], [2.244937, 4.953966, 3.797935], [4.70702, 2.490329, 3.583201], [7.343009, -0.117664, 3.556023], [7.191683, 2.384118, 3.609187], [8.225283, 2.1172, 12.781165], [2.700403, 3.243988, 12.763833], [9.684505, 4.133924, 12.747492], [6.599996, 0.201844, 12.7457], [1.037892, 1.194179, 12.95066], [2.361185, 4.949284, 10.963662], [4.413551, 3.443337, 11.022024], [6.409325, 1.946052, 11.025708], [8.432533, 0.383336, 11.036895], [7.902224, 3.934043, 11.048463], [6.669274, 0.152453, 9.239841], [1.092215, 1.163534, 9.240751], [8.162768, 2.16732, 9.239126], [2.613929, 3.165992, 9.241656], [9.684442, 4.203815, 9.237938], [8.431739, 0.37479, 7.440218], [2.830674, 1.410538, 7.439341], [2.353222, 4.940772, 7.517737], [4.400087, 3.436842, 7.453205], [6.398554, 1.946998, 7.455934], [2.677119, 3.226792, 5.691633], [9.652261, 4.132646, 5.746446], [6.595295, 0.208837, 5.733764], [1.046344, 1.165166, 5.505335], [8.212175, 2.122198, 5.718632], [1.972544, -0.195284, 14.79961], [7.21031, 4.872447, 14.945507], [4.835279, -0.16107, 14.633119], [4.76537, 2.56555, 14.841697], [4.785169, 4.958025, 14.955801], [3.487352, 1.096408, 16.593453], [5.931349, -1.35832, 16.702316], [3.418444, 6.226511, 16.687526], [5.997487, 3.640725, 16.759855], [5.970358, 6.118618, 16.721552], [4.74904, 2.417338, 0.080755], [4.712663, 4.939373, 0.054379], [2.161764, -0.15513, 0.07509], [7.262508, 4.926875, 0.050427], [4.75117, -0.151247, 0.081514], [6.008864, 3.665757, 1.790436], [6.00737, 6.222873, 1.850274], [3.483947, 1.123499, 1.852236], [5.97523, -1.373014, 1.850165], [3.437438, 6.189945, 1.859403], [7.259239, 4.876927, 3.572058], [4.774226, -0.105733, 3.791828], [9.764013, 5.026161, 3.594761], [4.806833, 4.936565, 3.555778], [2.133087, -0.143541, 3.599985], [3.16464, -0.400039, 12.765697], [7.749784, 5.728214, 12.800526], [4.597921, 1.602094, 12.72571], [4.094681, 5.267557, 12.753529], [6.124582, 3.687795, 12.971573], [4.885539, -0.123799, 10.966212], [6.930199, -1.623846, 11.02475], [3.879897, 7.005466, 11.0238], [5.91523, 5.432351, 11.042301], [2.832632, 1.413067, 11.037482], [4.145675, 5.212327, 9.239039], [6.155624, 3.690924, 9.240252], [3.104528, -0.363015, 9.24083], [7.67185, 5.690958, 9.238819], [4.626028, 1.673415, 9.243296], [5.90278, 5.433133, 7.43803], [7.888097, 3.939126, 7.43797], [4.87954, -0.115897, 7.516169], [6.929747, -1.61886, 7.451615], [3.872553, 7.007029, 7.455955], [7.73761, 5.758023, 5.693811], [4.591032, 1.603475, 5.740296], [4.065808, 5.264499, 5.735951], [6.10127, 3.693101, 5.507297], [3.152512, -0.408497, 5.712247]]}, "relaxed_by_dft_angstrom": {"symbols": ["Cu", "Cu", "Cu", "Cu", "Cu", "Cu", "Cu", "Cu", "Cu", "Cu", "Cu", "Cu", "Cu", "Cu", "Cu", "Cu", "Cu", "Cu", "Cu", "Cu", "Cu", "Cu", "Cu", "Cu", "Cu", "Cu", "Cu", "Cu", "Cu", "Cu", "Cu", "Cu", "Cu", "Cu", "Cu", "Cu", "Cu", "Cu", "Cu", "Cu", "Cu", "Cu", "Cu", "Cu", "Cu", "Cu", "Cu", "Cu", "Cu", "Cu", "Cu", "Cu", "Cu", "Cu", "Cu", "Hg", "Cu", "Cu", "Cu", "Cu", "Cu", "Cu", "Cu", "Cu", "Cu", "Cu", "Cu", "Cu", "Cu", "Cu", "Cu", "Cu", "Cu", "Cu", "Cu", "Cu", "Cu", "Cu", "Cu", "Cu", "Cu", "Cu", "Cu", "Cu", "Cu", "Cu", "Cu", "Cu", "Cu", "Cu", "Cu", "Cu", "Cu", "Cu", "Cu", "Cu", "Cu", "Cu", "Cu", "Cu"], "cell": [[7.587539, -2.52918, 0.0], [2.52918, 7.587539, 0.0], [0.0, 0.0, 18.470154]], "positions": [[7.235104, 2.401578, 14.910335], [2.135483, 2.436749, 14.869078], [2.25311, 5.00375, 14.710723], [9.657712, 5.065249, 14.899805], [7.323062, -0.093041, 14.94843], [8.529633, 3.674743, 16.681161], [3.455252, 3.764732, 16.684337], [6.082479, 1.138618, 16.700585], [0.846296, 1.154627, 16.742639], [8.567534, 1.188999, 16.690947], [9.752195, 4.940734, 0.043443], [7.256725, -0.103963, 0.053424], [7.287943, 2.402764, 0.048449], [2.188517, 2.450608, 0.066174], [2.201428, 4.964184, 0.038439], [0.935273, 1.140705, 1.782662], [8.546169, 1.182157, 1.855624], [8.545057, 3.658197, 1.865372], [3.445897, 3.696271, 1.841392], [5.9859, 1.128938, 1.855027], [2.206614, 2.347418, 3.563691], [2.244937, 4.953966, 3.797935], [4.70702, 2.490329, 3.583201], [7.343009, -0.117664, 3.556023], [7.191683, 2.384118, 3.609187], [8.225283, 2.1172, 12.781165], [2.700403, 3.243988, 12.763833], [9.684505, 4.133924, 12.747492], [6.599996, 0.201844, 12.7457], [1.037892, 1.194179, 12.95066], [2.361185, 4.949284, 10.963662], [4.413551, 3.443337, 11.022024], [6.409325, 1.946052, 11.025708], [8.432533, 0.383336, 11.036895], [7.902224, 3.934043, 11.048463], [6.669274, 0.152453, 9.239841], [1.092215, 1.163534, 9.240751], [8.162768, 2.16732, 9.239126], [2.613929, 3.165992, 9.241656], [9.684442, 4.203815, 9.237938], [8.431739, 0.37479, 7.440218], [2.830674, 1.410538, 7.439341], [2.353222, 4.940772, 7.517737], [4.400087, 3.436842, 7.453205], [6.398554, 1.946998, 7.455934], [2.677119, 3.226792, 5.691633], [9.652261, 4.132646, 5.746446], [6.595295, 0.208837, 5.733764], [1.046344, 1.165166, 5.505335], [8.212175, 2.122198, 5.718632], [1.972544, -0.195284, 14.79961], [7.21031, 4.872447, 14.945507], [4.835279, -0.16107, 14.633119], [4.76537, 2.56555, 14.841697], [4.785169, 4.958025, 14.955801], [3.487352, 1.096408, 16.593453], [5.931349, -1.35832, 16.702316], [3.418444, 6.226511, 16.687526], [5.997487, 3.640725, 16.759855], [5.970358, 6.118618, 16.721552], [4.74904, 2.417338, 0.080755], [4.712663, 4.939373, 0.054379], [2.161764, -0.15513, 0.07509], [7.262508, 4.926875, 0.050427], [4.75117, -0.151247, 0.081514], [6.008864, 3.665757, 1.790436], [6.00737, 6.222873, 1.850274], [3.483947, 1.123499, 1.852236], [5.97523, -1.373014, 1.850165], [3.437438, 6.189945, 1.859403], [7.259239, 4.876927, 3.572058], [4.774226, -0.105733, 3.791828], [9.764013, 5.026161, 3.594761], [4.806833, 4.936565, 3.555778], [2.133087, -0.143541, 3.599985], [3.16464, -0.400039, 12.765697], [7.749784, 5.728214, 12.800526], [4.597921, 1.602094, 12.72571], [4.094681, 5.267557, 12.753529], [6.124582, 3.687795, 12.971573], [4.885539, -0.123799, 10.966212], [6.930199, -1.623846, 11.02475], [3.879897, 7.005466, 11.0238], [5.91523, 5.432351, 11.042301], [2.832632, 1.413067, 11.037482], [4.145675, 5.212327, 9.239039], [6.155624, 3.690924, 9.240252], [3.104528, -0.363015, 9.24083], [7.67185, 5.690958, 9.238819], [4.626028, 1.673415, 9.243296], [5.90278, 5.433133, 7.43803], [7.888097, 3.939126, 7.43797], [4.87954, -0.115897, 7.516169], [6.929747, -1.61886, 7.451615], [3.872553, 7.007029, 7.455955], [7.73761, 5.758023, 5.693811], [4.591032, 1.603475, 5.740296], [4.065808, 5.264499, 5.735951], [6.10127, 3.693101, 5.507297], [3.152512, -0.408497, 5.712247]]}}], "run_times": ["r²SCAN equation of state in the DFT code (1 atoms): 16 s on 16 vCPUs (Intel Xeon).", "vibrations with the learned potential PET-OMat (108 atoms): 66 s on 16 vCPUs (Intel Xeon).", "search for sites, and vibrations, with the learned potential PET-OMat, 4 runs (88 to 108 atoms): 82 to 285 s each on 16 vCPUs (AMD EPYC, Intel Xeon).", "r²SCAN relaxation, 14 runs (88 to 108 atoms): 35 to 431 s each on 16 vCPUs (AMD EPYC, Intel Xeon).", "search for the boundary's structure with the learned potential PET-OMat, 3 runs (88 to 100 atoms): 44 to 54 s each on 16 vCPUs (Intel Xeon)."]}